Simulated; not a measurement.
{"material": "C in W at 700 K", "family": "solutes at the grain boundaries of liners, plugs and other chip metals", "design": {"metal": "W", "solute": "C", "kelvin": 700}, "subject": "A solute's segregation to high-angle grain boundaries of a metal", "method": "The DFT code: r²SCAN with PAW at 420 eV and Gaussian smearing of 0.2 eV, extrapolated to none, with spin where the host is Co, and a starting spin on solutes that may keep one. One solute lies in a crystal of 96 to 128 atoms, or at one of three high-angle boundaries in a periodic bicrystal of 80 to 112. The learned potential PET-OMat (or PET-MAD, for Ti, and for O and F in Co, Mo and W) picks up to four sites at each, and DFT relaxes them. The boundaries' widths, the harmonic vibrations and the thermal expansion come from such a potential. White and Coghlan's isotherm combines the sites. Each energy is corrected, from DFT's stress, for the strain that the cell would release if the grain could swell or the boundary widen. The boundary's stiffness is the potential's.", "check_against_measurements": {"summary": "No usable free energy of one solute was found measured in any of these metals, so the checks are on others. On fourteen pairs in Cu, Ni, Al, Pt and Nb, the change between two solutes was 0.28 eV off, against 0.46 for predicting no change, and on ten in Fe it was 0.55 against 0.35, mostly since P and S were 1.1 and 0.7 eV too strong, with nearly every large change in the right direction. The measured values were about 0.6 of ours, so the error grows with the strength. Four pairs in hcp metals were checked, which is too few for a verdict. Ca and Y in Mg (−0.37 and −0.25 eV) were near the −0.32 and −0.27 that we derived from single boundaries' profiles (Mouhib 2024, whose own value from the peak is about −0.16, and Robson 2016). Co and Cr in Zr were too strong by 1.2 and 0.5 eV, against tracer diffusion's −0.07 and 0 (Corvalán Moya 2007), and the cause is unchecked. In an as-grown Ru film, which needn't be at equilibrium, one impurity that segregates in our calculation wasn't enriched at the boundaries (Wang and co-workers). Nothing checks the deepest site or the added volume, and the clean boundaries' energies, which the reports print, failed a check against hot metals, by threefold in W and Mo.", "properties": {"free energy of segregation to the boundaries": {"bar": "unchecked", "least_change_taken_as_resolved": "0.7 eV"}}, "failed": {"a clean boundary's energy": "an error in a change of 0.60 in the logarithm, against a bar of 0.30 and 0.50 for predicting no change"}}, "limits": "Three ordered boundaries stand for a polycrystal's. The sites fill independently, so solutes neither attract nor repel one another, beyond their own images 5 to 10 Å away. Whether the solute would dissolve or precipitate isn't tested. A site is set aside if the boundary rebuilds around it and stays so without the solute. In the small cell one grain can slide about 1 Å towards a solute. Such sites are kept, and their number is rough. A solute with no preference comes out near −0.05 eV, since the sites that are counted can make several monolayers. The boundaries in Ti, hcp Co and Au include twins or other boundaries of low energy, since some that are more general rebuild in the potential. r²SCAN in the DFT code gives hcp Co a fault of −75 mJ/m², against a measured 27 (Korner 1983), and magnetises Pd, which is held nonmagnetic here. The causes are unchecked. A solute with spin starts from one state in each cell, and no lower one is sought. In test cells of non-magnetic metals, of which only Cu's had a grain boundary, other starts lowered none by more than 0.13 eV, except Co in Au (0.7 eV). At the twist boundaries of Ti and hcp Co, the k-mesh lacks some of the cell's symmetry along its long axis, which the DFT code may warn of. The effect wasn't measured.", "values": [{"property": "volume that one dissolved atom adds", "value": 8.382, "unit": "Å³"}, {"property": "free energy of segregation to the boundaries", "value": -2.792, "unit": "eV"}, {"property": "segregation energy at the deepest site that was calculated", "value": -3.381, "unit": "eV"}], "free_energy_of_segregation_eV_by_kelvin": {"400": -2.909, "500": -2.871, "600": -2.833, "700": -2.792, "800": -2.75, "900": -2.706}, "report": "W is bcc here, with a = 3.169 Å and a bulk modulus of 320 GPa.\nIn the grain, C (interstitial, 6 neighbours at 1.93–2.20 Å and the next at 3.56) changes the volume by +8.38 Å³, or +53% of one W atom's. The learned potential PET-OMat relaxed that cell, and r²SCAN relaxed it further.\nThe energy to move one C from the grain to each site, without vibrations, so that a negative one attracts it. The learned potential PET-OMat picked and first relaxed these sites, and r²SCAN in the DFT code relaxed them further wherever its forces asked for that. A site's number names a place in that clean boundary, and is the same for every solute in this metal. Its count can take in other sites that are nearly alike.\n  Σ3(111) tilt, clean 2.58 J/m² at 0 K:\n    -3.07 eV, counted as 5.7 sites/nm² (interstitial, 6 neighbours at 2.15–2.17 Å and the next at 3.47)\n    -2.47 eV, counted as 5.7 sites/nm² (interstitial, with like sites only 2.83 Å apart, 6 neighbours at 2.13–2.21 Å and the next at 3.41)\n  Σ5(310) tilt, clean 2.38 J/m² at 0 K:\n    -2.86 eV, counted as 6.3 sites/nm² (interstitial, 8 neighbours at 2.24–2.56 Å and the next at 3.45)\n  Σ5(210) tilt, clean 2.93 J/m² at 0 K:\n    -3.38 eV, counted as 4.5 sites/nm² (interstitial, 6 neighbours at 2.08–2.18 Å and the next at 3.48)\n    -3.34 eV, counted as 4.5 sites/nm² (interstitial, 8 neighbours at 2.23–2.35 Å and the next at 3.32)\n    Sites set aside, since the metal stayed rebuilt in the potential once the solute was gone: 5.\nTo the three boundaries together, at 700 K and a quarter of a monolayer, the free energy of segregation is -2.79 eV. It would be -2.98 without the vibrations and thermal expansion, which are the learned potential's, on the structures that it relaxed.", "cells": [{"cell": "clean grain", "k_mesh": [6, 6, 6], "energy_eV": -1330853.9643856292, "stress_GPa": [[0.0317, 0.0, -0.0], [0.0, 0.0317, 0.0], [-0.0, 0.0, 0.0317]], "total_site_moment_bohr_magnetons": 0.0, "start_made_by": "the ideal lattice", "start_angstrom": {"symbols": ["W", "W", "W", "W", "W", "W", "W", "W", "W", "W", "W", "W", "W", "W", "W", "W", "W", "W", "W", "W", "W", "W", "W", "W", "W", "W", "W", "W", "W", "W", "W", "W", "W", "W", "W", "W", "W", "W", "W", "W", "W", "W", "W", "W", "W", "W", "W", "W", "W", "W", "W", "W", "W", "W", "W", "W", "W", "W", "W", "W", "W", "W", "W", "W", "W", "W", "W", "W", "W", "W", "W", "W", "W", "W", "W", "W", "W", "W", "W", "W", "W", "W", "W", "W", "W", "W", "W", "W", "W", "W", "W", "W", "W", "W", "W", "W", "W", "W", "W", "W", "W", "W", "W", "W", "W", "W", "W", "W", "W", "W", "W", "W", "W", "W", "W", "W", "W", "W", "W", "W", "W", "W", "W", "W", "W", "W", "W", "W"], "cell": [[12.6752, 0.0, 0.0], [0.0, 12.6752, 0.0], [0.0, 0.0, 12.6752]], "positions": [[0.0, 0.0, 0.0], [1.5844, 1.5844, 1.5844], [0.0, 0.0, 3.1688], [1.5844, 1.5844, 4.7532], [0.0, 0.0, 6.3376], [1.5844, 1.5844, 7.922], [0.0, 0.0, 9.5064], [1.5844, 1.5844, 11.0908], [0.0, 3.1688, 0.0], [1.5844, 4.7532, 1.5844], [0.0, 3.1688, 3.1688], [1.5844, 4.7532, 4.7532], [0.0, 3.1688, 6.3376], [1.5844, 4.7532, 7.922], [0.0, 3.1688, 9.5064], [1.5844, 4.7532, 11.0908], [0.0, 6.3376, 0.0], [1.5844, 7.922, 1.5844], [0.0, 6.3376, 3.1688], [1.5844, 7.922, 4.7532], [0.0, 6.3376, 6.3376], [1.5844, 7.922, 7.922], [0.0, 6.3376, 9.5064], [1.5844, 7.922, 11.0908], [0.0, 9.5064, 0.0], [1.5844, 11.0908, 1.5844], [0.0, 9.5064, 3.1688], [1.5844, 11.0908, 4.7532], [0.0, 9.5064, 6.3376], [1.5844, 11.0908, 7.922], [0.0, 9.5064, 9.5064], [1.5844, 11.0908, 11.0908], [3.1688, 0.0, 0.0], [4.7532, 1.5844, 1.5844], [3.1688, 0.0, 3.1688], [4.7532, 1.5844, 4.7532], [3.1688, 0.0, 6.3376], [4.7532, 1.5844, 7.922], [3.1688, 0.0, 9.5064], [4.7532, 1.5844, 11.0908], [3.1688, 3.1688, 0.0], [4.7532, 4.7532, 1.5844], [3.1688, 3.1688, 3.1688], [4.7532, 4.7532, 4.7532], [3.1688, 3.1688, 6.3376], [4.7532, 4.7532, 7.922], [3.1688, 3.1688, 9.5064], [4.7532, 4.7532, 11.0908], [3.1688, 6.3376, 0.0], [4.7532, 7.922, 1.5844], [3.1688, 6.3376, 3.1688], [4.7532, 7.922, 4.7532], [3.1688, 6.3376, 6.3376], [4.7532, 7.922, 7.922], [3.1688, 6.3376, 9.5064], [4.7532, 7.922, 11.0908], [3.1688, 9.5064, 0.0], [4.7532, 11.0908, 1.5844], [3.1688, 9.5064, 3.1688], [4.7532, 11.0908, 4.7532], [3.1688, 9.5064, 6.3376], [4.7532, 11.0908, 7.922], [3.1688, 9.5064, 9.5064], [4.7532, 11.0908, 11.0908], [6.3376, 0.0, 0.0], [7.922, 1.5844, 1.5844], [6.3376, 0.0, 3.1688], [7.922, 1.5844, 4.7532], [6.3376, 0.0, 6.3376], [7.922, 1.5844, 7.922], [6.3376, 0.0, 9.5064], [7.922, 1.5844, 11.0908], [6.3376, 3.1688, 0.0], [7.922, 4.7532, 1.5844], [6.3376, 3.1688, 3.1688], [7.922, 4.7532, 4.7532], [6.3376, 3.1688, 6.3376], [7.922, 4.7532, 7.922], [6.3376, 3.1688, 9.5064], [7.922, 4.7532, 11.0908], [6.3376, 6.3376, 0.0], [7.922, 7.922, 1.5844], [6.3376, 6.3376, 3.1688], [7.922, 7.922, 4.7532], [6.3376, 6.3376, 6.3376], [7.922, 7.922, 7.922], [6.3376, 6.3376, 9.5064], [7.922, 7.922, 11.0908], [6.3376, 9.5064, 0.0], [7.922, 11.0908, 1.5844], [6.3376, 9.5064, 3.1688], [7.922, 11.0908, 4.7532], [6.3376, 9.5064, 6.3376], [7.922, 11.0908, 7.922], [6.3376, 9.5064, 9.5064], [7.922, 11.0908, 11.0908], [9.5064, 0.0, 0.0], [11.0908, 1.5844, 1.5844], [9.5064, 0.0, 3.1688], [11.0908, 1.5844, 4.7532], [9.5064, 0.0, 6.3376], [11.0908, 1.5844, 7.922], [9.5064, 0.0, 9.5064], [11.0908, 1.5844, 11.0908], [9.5064, 3.1688, 0.0], [11.0908, 4.7532, 1.5844], [9.5064, 3.1688, 3.1688], [11.0908, 4.7532, 4.7532], [9.5064, 3.1688, 6.3376], [11.0908, 4.7532, 7.922], [9.5064, 3.1688, 9.5064], [11.0908, 4.7532, 11.0908], [9.5064, 6.3376, 0.0], [11.0908, 7.922, 1.5844], [9.5064, 6.3376, 3.1688], [11.0908, 7.922, 4.7532], [9.5064, 6.3376, 6.3376], [11.0908, 7.922, 7.922], [9.5064, 6.3376, 9.5064], [11.0908, 7.922, 11.0908], [9.5064, 9.5064, 0.0], [11.0908, 11.0908, 1.5844], [9.5064, 9.5064, 3.1688], [11.0908, 11.0908, 4.7532], [9.5064, 9.5064, 6.3376], [11.0908, 11.0908, 7.922], [9.5064, 9.5064, 9.5064], [11.0908, 11.0908, 11.0908]]}, "relaxed_by_dft_angstrom": {"symbols": ["W", "W", "W", "W", "W", "W", "W", "W", "W", "W", "W", "W", "W", "W", "W", "W", "W", "W", "W", "W", "W", "W", "W", "W", "W", "W", "W", "W", "W", "W", "W", "W", "W", "W", "W", "W", "W", "W", "W", "W", "W", "W", "W", "W", "W", "W", "W", "W", "W", "W", "W", "W", "W", "W", "W", "W", "W", "W", "W", "W", "W", "W", "W", "W", "W", "W", "W", "W", "W", "W", "W", "W", "W", "W", "W", "W", "W", "W", "W", "W", "W", "W", "W", "W", "W", "W", "W", "W", "W", "W", "W", "W", "W", "W", "W", "W", "W", "W", "W", "W", "W", "W", "W", "W", "W", "W", "W", "W", "W", "W", "W", "W", "W", "W", "W", "W", "W", "W", "W", "W", "W", "W", "W", "W", "W", "W", "W", "W"], "cell": [[12.6752, 0.0, 0.0], [0.0, 12.6752, 0.0], [0.0, 0.0, 12.6752]], "positions": [[-0.0, -0.0, -0.0], [1.5844, 1.5844, 1.5844], [-0.0, -0.0, 3.1688], [1.5844, 1.5844, 4.7532], [-0.0, -0.0, 6.3376], [1.5844, 1.5844, 7.922], [-0.0, -0.0, 9.5064], [1.5844, 1.5844, 11.0908], [-0.0, 3.1688, -0.0], [1.5844, 4.7532, 1.5844], [-0.0, 3.1688, 3.1688], [1.5844, 4.7532, 4.7532], [-0.0, 3.1688, 6.3376], [1.5844, 4.7532, 7.922], [-0.0, 3.1688, 9.5064], [1.5844, 4.7532, 11.0908], [-0.0, 6.3376, -0.0], [1.5844, 7.922, 1.5844], [-0.0, 6.3376, 3.1688], [1.5844, 7.922, 4.7532], [-0.0, 6.3376, 6.3376], [1.5844, 7.922, 7.922], [-0.0, 6.3376, 9.5064], [1.5844, 7.922, 11.0908], [-0.0, 9.5064, -0.0], [1.5844, 11.0908, 1.5844], [-0.0, 9.5064, 3.1688], [1.5844, 11.0908, 4.7532], [-0.0, 9.5064, 6.3376], [1.5844, 11.0908, 7.922], [-0.0, 9.5064, 9.5064], [1.5844, 11.0908, 11.0908], [3.1688, -0.0, -0.0], [4.7532, 1.5844, 1.5844], [3.1688, -0.0, 3.1688], [4.7532, 1.5844, 4.7532], [3.1688, -0.0, 6.3376], [4.7532, 1.5844, 7.922], [3.1688, -0.0, 9.5064], [4.7532, 1.5844, 11.0908], [3.1688, 3.1688, -0.0], [4.7532, 4.7532, 1.5844], [3.1688, 3.1688, 3.1688], [4.7532, 4.7532, 4.7532], [3.1688, 3.1688, 6.3376], [4.7532, 4.7532, 7.922], [3.1688, 3.1688, 9.5064], [4.7532, 4.7532, 11.0908], [3.1688, 6.3376, -0.0], [4.7532, 7.922, 1.5844], [3.1688, 6.3376, 3.1688], [4.7532, 7.922, 4.7532], [3.1688, 6.3376, 6.3376], [4.7532, 7.922, 7.922], [3.1688, 6.3376, 9.5064], [4.7532, 7.922, 11.0908], [3.1688, 9.5064, -0.0], [4.7532, 11.0908, 1.5844], [3.1688, 9.5064, 3.1688], [4.7532, 11.0908, 4.7532], [3.1688, 9.5064, 6.3376], [4.7532, 11.0908, 7.922], [3.1688, 9.5064, 9.5064], [4.7532, 11.0908, 11.0908], [6.3376, -0.0, -0.0], [7.922, 1.5844, 1.5844], [6.3376, -0.0, 3.1688], [7.922, 1.5844, 4.7532], [6.3376, -0.0, 6.3376], [7.922, 1.5844, 7.922], [6.3376, -0.0, 9.5064], [7.922, 1.5844, 11.0908], [6.3376, 3.1688, -0.0], [7.922, 4.7532, 1.5844], [6.3376, 3.1688, 3.1688], [7.922, 4.7532, 4.7532], [6.3376, 3.1688, 6.3376], [7.922, 4.7532, 7.922], [6.3376, 3.1688, 9.5064], [7.922, 4.7532, 11.0908], [6.3376, 6.3376, -0.0], [7.922, 7.922, 1.5844], [6.3376, 6.3376, 3.1688], [7.922, 7.922, 4.7532], [6.3376, 6.3376, 6.3376], [7.922, 7.922, 7.922], [6.3376, 6.3376, 9.5064], [7.922, 7.922, 11.0908], [6.3376, 9.5064, -0.0], [7.922, 11.0908, 1.5844], [6.3376, 9.5064, 3.1688], [7.922, 11.0908, 4.7532], [6.3376, 9.5064, 6.3376], [7.922, 11.0908, 7.922], [6.3376, 9.5064, 9.5064], [7.922, 11.0908, 11.0908], [9.5064, -0.0, -0.0], [11.0908, 1.5844, 1.5844], [9.5064, -0.0, 3.1688], [11.0908, 1.5844, 4.7532], [9.5064, -0.0, 6.3376], [11.0908, 1.5844, 7.922], [9.5064, -0.0, 9.5064], [11.0908, 1.5844, 11.0908], [9.5064, 3.1688, -0.0], [11.0908, 4.7532, 1.5844], [9.5064, 3.1688, 3.1688], [11.0908, 4.7532, 4.7532], [9.5064, 3.1688, 6.3376], [11.0908, 4.7532, 7.922], [9.5064, 3.1688, 9.5064], [11.0908, 4.7532, 11.0908], [9.5064, 6.3376, -0.0], [11.0908, 7.922, 1.5844], [9.5064, 6.3376, 3.1688], [11.0908, 7.922, 4.7532], [9.5064, 6.3376, 6.3376], [11.0908, 7.922, 7.922], [9.5064, 6.3376, 9.5064], [11.0908, 7.922, 11.0908], [9.5064, 9.5064, -0.0], [11.0908, 11.0908, 1.5844], [9.5064, 9.5064, 3.1688], [11.0908, 11.0908, 4.7532], [9.5064, 9.5064, 6.3376], [11.0908, 11.0908, 7.922], [9.5064, 9.5064, 9.5064], [11.0908, 11.0908, 11.0908]]}}, {"cell": "grain with one C", "site": "interstitial, 6 neighbours at 1.93–2.20 Å and the next at 3.56", "energy_from_the_grain_eV": 0.0, "k_mesh": [6, 6, 6], "energy_eV": -1331103.5031952613, "stress_GPa": [[-2.3346, 0.0, -0.0], [0.0, -0.7596, -0.0], [-0.0, -0.0, -0.7596]], "total_site_moment_bohr_magnetons": 0.0, "start_made_by": "relaxation in the learned potential PET-OMat", "start_angstrom": {"symbols": ["W", "W", "W", "W", "W", "W", "W", "W", "W", "W", "W", "W", "W", "W", "W", "W", "W", "W", "W", "W", "W", "W", "W", "W", "W", "W", "W", "W", "W", "W", "W", "W", "W", "W", "W", "W", "W", "W", "W", "W", "W", "W", "W", "W", "W", "W", "W", "W", "W", "W", "W", "W", "W", "W", "W", "W", "W", "W", "W", "W", "W", "W", "W", "W", "W", "W", "W", "W", "W", "W", "W", "W", "W", "W", "W", "W", "W", "W", "W", "W", "W", "W", "W", "W", "W", "W", "W", "W", "W", "W", "W", "W", "W", "W", "W", "W", "W", "W", "W", "W", "W", "W", "W", "W", "W", "W", "W", "W", "W", "W", "W", "W", "W", "W", "W", "W", "W", "W", "W", "W", "W", "W", "W", "W", "W", "W", "W", "W", "C"], "cell": [[12.6752, 0.0, 0.0], [0.0, 12.6752, 0.0], [0.0, 0.0, 12.6752]], "positions": [[-0.34374, 0.001288, 0.004482], [1.585045, 1.550151, 1.553345], [-0.017344, 0.001288, 3.176264], [1.585045, 1.581413, 4.746463], [0.003598, 0.001288, 6.342082], [1.585045, 1.581413, 7.9377], [-0.017344, 0.001288, 9.507899], [1.585045, 1.550151, 11.130819], [-0.017344, 3.17307, 0.004482], [1.585045, 4.743269, 1.584607], [0.001508, 3.169649, 3.172843], [1.585045, 4.752059, 4.755253], [0.003955, 3.168929, 6.342082], [1.585045, 4.752059, 7.92891], [0.001508, 3.169649, 9.51132], [1.585045, 4.743269, 11.099556], [0.003598, 6.338888, 0.004482], [1.585045, 7.934506, 1.584607], [0.003955, 6.338888, 3.172123], [1.585045, 7.925717, 4.755253], [0.00466, 6.338888, 6.342082], [1.585045, 7.925717, 7.92891], [0.003955, 6.338888, 9.51204], [1.585045, 7.934506, 11.099556], [-0.017344, 9.504706, 0.004482], [1.585045, 11.127625, 1.553345], [0.001508, 9.508127, 3.172843], [1.585045, 11.096363, 4.746463], [0.003955, 9.508847, 6.342082], [1.585045, 11.096363, 7.9377], [0.001508, 9.508127, 9.51132], [1.585045, 11.127625, 11.130819], [3.51383, 0.001288, 0.004482], [4.801683, 1.615647, 1.61884], [3.187434, 0.001288, 3.176264], [4.754, 1.588198, 4.763381], [3.166492, 0.001288, 6.342082], [4.754, 1.588198, 7.920782], [3.187434, 0.001288, 9.507899], [4.801683, 1.615647, 11.065323], [3.187434, 3.17307, 0.004482], [4.754, 4.760187, 1.591392], [3.168582, 3.169649, 3.172843], [4.749241, 4.756304, 4.759498], [3.166135, 3.168929, 6.342082], [4.749241, 4.756304, 7.924665], [3.168582, 3.169649, 9.51132], [4.754, 4.760187, 11.092772], [3.166492, 6.338888, 0.004482], [4.754, 7.917588, 1.591392], [3.166135, 6.338888, 3.172123], [4.749241, 7.921472, 4.759498], [3.165429, 6.338888, 6.342082], [4.749241, 7.921472, 7.924665], [3.166135, 6.338888, 9.51204], [4.754, 7.917588, 11.092772], [3.187434, 9.504706, 0.004482], [4.801683, 11.062129, 1.61884], [3.168582, 9.508127, 3.172843], [4.754, 11.089578, 4.763381], [3.166135, 9.508847, 6.342082], [4.754, 11.089578, 7.920782], [3.168582, 9.508127, 9.51132], [4.801683, 11.062129, 11.065323], [6.403271, 0.001288, 0.004482], [7.922645, 1.597434, 1.600628], [6.35129, 0.001288, 3.188071], [7.922645, 1.590751, 4.766213], [6.337647, 0.001288, 6.342082], [7.922645, 1.590751, 7.91795], [6.35129, 0.001288, 9.496093], [7.922645, 1.597434, 11.083535], [6.35129, 3.184877, 0.004482], [7.922645, 4.763019, 1.593945], [6.343925, 3.183298, 3.186491], [7.922645, 4.759411, 4.762605], [6.335283, 3.173015, 6.342082], [7.922645, 4.759411, 7.921559], [6.343925, 3.183298, 9.497672], [7.922645, 4.763019, 11.090218], [6.337647, 6.338888, 0.004482], [7.922645, 7.914756, 1.593945], [6.335283, 6.338888, 3.176209], [7.922645, 7.918365, 4.762605], [6.334431, 6.338888, 6.342082], [7.922645, 7.918365, 7.921559], [6.335283, 6.338888, 9.507954], [7.922645, 7.914756, 11.090218], [6.35129, 9.492899, 0.004482], [7.922645, 11.080342, 1.600628], [6.343925, 9.494478, 3.186491], [7.922645, 11.087024, 4.766213], [6.335283, 9.504761, 6.342082], [7.922645, 11.087024, 7.91795], [6.343925, 9.494478, 9.497672], [7.922645, 11.080342, 11.083535], [9.442019, 0.001288, 0.004482], [11.043607, 1.615647, 1.61884], [9.494, 0.001288, 3.188071], [11.09129, 1.588198, 4.763381], [9.507643, 0.001288, 6.342082], [11.09129, 1.588198, 7.920782], [9.494, 0.001288, 9.496093], [11.043607, 1.615647, 11.065323], [9.494, 3.184877, 0.004482], [11.09129, 4.760187, 1.591392], [9.501365, 3.183298, 3.186491], [11.096049, 4.756304, 4.759498], [9.510007, 3.173015, 6.342082], [11.096049, 4.756304, 7.924665], [9.501365, 3.183298, 9.497672], [11.09129, 4.760187, 11.092772], [9.507643, 6.338888, 0.004482], [11.09129, 7.917588, 1.591392], [9.510007, 6.338888, 3.176209], [11.096049, 7.921472, 4.759498], [9.510859, 6.338888, 6.342082], [11.096049, 7.921472, 7.924665], [9.510007, 6.338888, 9.507954], [11.09129, 7.917588, 11.092772], [9.494, 9.492899, 0.004482], [11.043607, 11.062129, 1.61884], [9.501365, 9.494478, 3.186491], [11.09129, 11.089578, 4.763381], [9.510007, 9.504761, 6.342082], [11.09129, 11.089578, 7.920782], [9.501365, 9.494478, 9.497672], [11.043607, 11.062129, 11.065323], [1.585045, 0.001288, 0.004482]]}, "relaxed_by_dft_angstrom": {"symbols": ["W", "W", "W", "W", "W", "W", "W", "W", "W", "W", "W", "W", "W", "W", "W", "W", "W", "W", "W", "W", "W", "W", "W", "W", "W", "W", "W", "W", "W", "W", "W", "W", "W", "W", "W", "W", "W", "W", "W", "W", "W", "W", "W", "W", "W", "W", "W", "W", "W", "W", "W", "W", "W", "W", "W", "W", "W", "W", "W", "W", "W", "W", "W", "W", "W", "W", "W", "W", "W", "W", "W", "W", "W", "W", "W", "W", "W", "W", "W", "W", "W", "W", "W", "W", "W", "W", "W", "W", "W", "W", "W", "W", "W", "W", "W", "W", "W", "W", "W", "W", "W", "W", "W", "W", "W", "W", "W", "W", "W", "W", "W", "W", "W", "W", "W", "W", "W", "W", "W", "W", "W", "W", "W", "W", "W", "W", "W", "W", "C"], "cell": [[12.6752, 0.0, 0.0], [0.0, 12.6752, 0.0], [0.0, 0.0, 12.6752]], "positions": [[-0.345222, 0.001288, 0.004482], [1.585045, 1.557075, 1.560269], [-0.020728, 0.001288, 3.177326], [1.585045, 1.582674, 4.749466], [0.002797, 0.001288, 6.342082], [1.585045, 1.582674, 7.934698], [-0.020728, 0.001288, 9.506837], [1.585045, 1.557075, 11.123894], [-0.020728, 3.174132, 0.004482], [1.585045, 4.746272, 1.585867], [0.001908, 3.170966, 3.17416], [1.585045, 4.752563, 4.755757], [0.00331, 3.17028, 6.342082], [1.585045, 4.752563, 7.928407], [0.001908, 3.170966, 9.510003], [1.585045, 4.746272, 11.098296], [0.002797, 6.338888, 0.004482], [1.585045, 7.931504, 1.585867], [0.00331, 6.338888, 3.173474], [1.585045, 7.925213, 4.755757], [0.004694, 6.338888, 6.342082], [1.585045, 7.925213, 7.928407], [0.00331, 6.338888, 9.51069], [1.585045, 7.931504, 11.098296], [-0.020728, 9.503644, 0.004482], [1.585045, 11.120701, 1.560269], [0.001908, 9.506809, 3.17416], [1.585045, 11.095102, 4.749466], [0.00331, 9.507496, 6.342082], [1.585045, 11.095102, 7.934698], [0.001908, 9.506809, 9.510003], [1.585045, 11.120701, 11.123894], [3.515312, 0.001288, 0.004482], [4.798755, 1.616933, 1.620127], [3.190818, 0.001288, 3.177326], [4.754456, 1.58829, 4.76437], [3.167293, 0.001288, 6.342082], [4.754456, 1.58829, 7.919793], [3.190818, 0.001288, 9.506837], [4.798755, 1.616933, 11.064037], [3.190818, 3.174132, 0.004482], [4.754456, 4.761176, 1.591484], [3.168182, 3.170966, 3.17416], [4.750169, 4.756855, 4.760049], [3.16678, 3.17028, 6.342082], [4.750169, 4.756855, 7.924114], [3.168182, 3.170966, 9.510003], [4.754456, 4.761176, 11.092679], [3.167293, 6.338888, 0.004482], [4.754456, 7.916599, 1.591484], [3.16678, 6.338888, 3.173474], [4.750169, 7.92092, 4.760049], [3.165396, 6.338888, 6.342082], [4.750169, 7.92092, 7.924114], [3.16678, 6.338888, 9.51069], [4.754456, 7.916599, 11.092679], [3.190818, 9.503644, 0.004482], [4.798755, 11.060843, 1.620127], [3.168182, 9.506809, 3.17416], [4.754456, 11.089485, 4.76437], [3.16678, 9.507496, 6.342082], [4.754456, 11.089485, 7.919793], [3.168182, 9.506809, 9.510003], [4.798755, 11.060843, 11.064037], [6.399127, 0.001288, 0.004482], [7.922645, 1.596906, 1.600099], [6.352525, 0.001288, 3.18755], [7.922645, 1.591202, 4.766147], [6.337383, 0.001288, 6.342082], [7.922645, 1.591202, 7.918017], [6.352525, 0.001288, 9.496613], [7.922645, 1.596906, 11.084064], [6.352525, 3.184357, 0.004482], [7.922645, 4.762953, 1.594396], [6.343659, 3.18452, 3.187713], [7.922645, 4.759133, 4.762327], [6.336173, 3.17382, 6.342082], [7.922645, 4.759133, 7.921836], [6.343659, 3.18452, 9.49645], [7.922645, 4.762953, 11.089767], [6.337383, 6.338888, 0.004482], [7.922645, 7.914823, 1.594396], [6.336173, 6.338888, 3.177014], [7.922645, 7.918643, 4.762327], [6.33276, 6.338888, 6.342082], [7.922645, 7.918643, 7.921836], [6.336173, 6.338888, 9.507149], [7.922645, 7.914823, 11.089767], [6.352525, 9.493419, 0.004482], [7.922645, 11.08087, 1.600099], [6.343659, 9.493256, 3.187713], [7.922645, 11.086574, 4.766147], [6.336173, 9.503956, 6.342082], [7.922645, 11.086574, 7.918017], [6.343659, 9.493256, 9.49645], [7.922645, 11.08087, 11.084064], [9.446163, 0.001288, 0.004482], [11.046535, 1.616933, 1.620127], [9.492765, 0.001288, 3.18755], [11.090834, 1.58829, 4.76437], [9.507907, 0.001288, 6.342082], [11.090834, 1.58829, 7.919793], [9.492765, 0.001288, 9.496613], [11.046535, 1.616933, 11.064037], [9.492765, 3.184357, 0.004482], [11.090834, 4.761176, 1.591484], [9.501631, 3.18452, 3.187713], [11.095121, 4.756855, 4.760049], [9.509117, 3.17382, 6.342082], [11.095121, 4.756855, 7.924114], [9.501631, 3.18452, 9.49645], [11.090834, 4.761176, 11.092679], [9.507907, 6.338888, 0.004482], [11.090834, 7.916599, 1.591484], [9.509117, 6.338888, 3.177014], [11.095121, 7.92092, 4.760049], [9.51253, 6.338888, 6.342082], [11.095121, 7.92092, 7.924114], [9.509117, 6.338888, 9.507149], [11.090834, 7.916599, 11.092679], [9.492765, 9.493419, 0.004482], [11.046535, 11.060843, 1.620127], [9.501631, 9.493256, 3.187713], [11.090834, 11.089485, 4.76437], [9.509117, 9.503956, 6.342082], [11.090834, 11.089485, 7.919793], [9.501631, 9.493256, 9.49645], [11.046535, 11.060843, 11.064037], [1.585045, 0.001288, 0.004482]]}}, {"cell": "clean Σ3(111) tilt boundary", "k_mesh": [5, 5, 2], "energy_eV": -998118.0298213629, "stress_GPa": [[3.2011, 0.0045, -0.0], [0.0045, 3.2063, 0.0], [-0.0, 0.0, 0.6049]], "total_site_moment_bohr_magnetons": 0.0, "start_made_by": "relaxation in the learned potential PET-OMat", "start_angstrom": {"symbols": ["W", "W", "W", "W", "W", "W", "W", "W", "W", "W", "W", "W", "W", "W", "W", "W", "W", "W", "W", "W", "W", "W", "W", "W", "W", "W", "W", "W", "W", "W", "W", "W", "W", "W", "W", "W", "W", "W", "W", "W", "W", "W", "W", "W", "W", "W", "W", "W", "W", "W", "W", "W", "W", "W", "W", "W", "W", "W", "W", "W", "W", "W", "W", "W", "W", "W", "W", "W", "W", "W", "W", "W", "W", "W", "W", "W", "W", "W", "W", "W", "W", "W", "W", "W", "W", "W", "W", "W", "W", "W", "W", "W", "W", "W", "W", "W"], "cell": [[8.96272, -0.0, -0.0], [4.48136, 7.761943, -0.0], [-2.24068, 1.293657, 22.683283]], "positions": [[3.373783, 1.951391, 17.48035], [5.614534, 3.245007, 18.725477], [7.855053, 4.538757, 19.48855], [3.374066, 1.951228, 20.377689], [5.614447, 3.245057, 21.345914], [7.854928, 4.538829, 22.229298], [1.132801, 0.657908, 0.478503], [3.373283, 1.95168, 1.361887], [5.613664, 3.245509, 2.330112], [1.132676, 0.65798, 3.219251], [3.373195, 1.95173, 3.982324], [5.613946, 3.245346, 5.227451], [5.614208, 3.245195, 16.236951], [3.373164, 4.539063, 15.473301], [3.37325, 1.951699, 14.583852], [5.613972, 3.245331, 13.614098], [3.37338, 4.538938, 12.741907], [3.373524, 1.95154, 11.819066], [5.614205, 3.245197, 10.888735], [1.132989, 0.657799, 9.965894], [3.373757, 1.951406, 9.093703], [5.614479, 3.245039, 8.123949], [1.133206, 0.657674, 7.2345], [3.373521, 1.951542, 6.47085], [5.614463, 5.832362, 17.48035], [7.855214, 7.125979, 18.725477], [10.095733, 8.419729, 19.48855], [5.614745, 5.832199, 20.377689], [7.855127, 7.126029, 21.345914], [10.095608, 8.419801, 22.229298], [3.373481, 4.538879, 0.478503], [5.613963, 5.832651, 1.361887], [7.854344, 7.126481, 2.330112], [3.373356, 4.538952, 3.219251], [5.613875, 5.832702, 3.982324], [7.854626, 7.126318, 5.227451], [7.854888, 7.126167, 16.236951], [5.613844, 8.420034, 15.473301], [5.61393, 5.83267, 14.583852], [7.854652, 7.126303, 13.614098], [5.61406, 8.419909, 12.741907], [5.614204, 5.832512, 11.819066], [7.854885, 7.126169, 10.888735], [3.373669, 4.538771, 9.965894], [5.614437, 5.832377, 9.093703], [7.855159, 7.12601, 8.123949], [3.373886, 4.538646, 7.2345], [5.614201, 5.832514, 6.47085], [-1.107577, 1.951391, 17.48035], [1.133174, 3.245007, 18.725477], [3.373693, 4.538757, 19.48855], [-1.107294, 1.951228, 20.377689], [1.133087, 3.245057, 21.345914], [3.373568, 4.538829, 22.229298], [5.614161, 0.657908, 0.478503], [7.854642, 1.95168, 1.361887], [10.095024, 3.245509, 2.330112], [5.614036, 0.65798, 3.219251], [7.854555, 1.95173, 3.982324], [10.095306, 3.245346, 5.227451], [1.132848, 3.245195, 16.236951], [7.854524, 4.539063, 15.473301], [7.85461, 1.951699, 14.583852], [1.132612, 3.245331, 13.614098], [7.85474, 4.538938, 12.741907], [7.854884, 1.95154, 11.819066], [1.132845, 3.245197, 10.888735], [5.614349, 0.657799, 9.965894], [7.855117, 1.951406, 9.093703], [1.133119, 3.245039, 8.123949], [5.614566, 0.657674, 7.2345], [7.854881, 1.951542, 6.47085], [1.133103, 5.832362, 17.48035], [3.373854, 7.125979, 18.725477], [5.614373, 8.419729, 19.48855], [1.133386, 5.832199, 20.377689], [3.373767, 7.126029, 21.345914], [5.614248, 8.419801, 22.229298], [7.854841, 4.538879, 0.478503], [10.095322, 5.832651, 1.361887], [12.335704, 7.126481, 2.330112], [7.854716, 4.538952, 3.219251], [10.095235, 5.832702, 3.982324], [12.335986, 7.126318, 5.227451], [3.373528, 7.126167, 16.236951], [10.095204, 8.420034, 15.473301], [10.09529, 5.83267, 14.583852], [3.373292, 7.126303, 13.614098], [10.09542, 8.419909, 12.741907], [10.095564, 5.832512, 11.819066], [3.373525, 7.126169, 10.888735], [7.855029, 4.538771, 9.965894], [10.095797, 5.832377, 9.093703], [3.373799, 7.12601, 8.123949], [7.855245, 4.538646, 7.2345], [10.095561, 5.832514, 6.47085]]}, "relaxed_by_dft_angstrom": {"symbols": ["W", "W", "W", "W", "W", "W", "W", "W", "W", "W", "W", "W", "W", "W", "W", "W", "W", "W", "W", "W", "W", "W", "W", "W", "W", "W", "W", "W", "W", "W", "W", "W", "W", "W", "W", "W", "W", "W", "W", "W", "W", "W", "W", "W", "W", "W", "W", "W", "W", "W", "W", "W", "W", "W", "W", "W", "W", "W", "W", "W", "W", "W", "W", "W", "W", "W", "W", "W", "W", "W", "W", "W", "W", "W", "W", "W", "W", "W", "W", "W", "W", "W", "W", "W", "W", "W", "W", "W", "W", "W", "W", "W", "W", "W", "W", "W"], "cell": [[8.96272, 0.0, 0.0], [4.48136, 7.761943, 0.0], [-2.24068, 1.293657, 22.683283]], "positions": [[3.37345, 1.951583, 17.48807], [5.614173, 3.245215, 18.728719], [7.8549, 4.538845, 19.471028], [3.373553, 1.951524, 20.388191], [5.614162, 3.245222, 21.335154], [7.854886, 4.538853, 22.244527], [1.132843, 0.657884, 0.463274], [3.373567, 1.951516, 1.372647], [5.614177, 3.245213, 2.31961], [1.132829, 0.657892, 3.236773], [3.373556, 1.951522, 3.979082], [5.61428, 3.245154, 5.219731], [5.614155, 3.245226, 16.237531], [3.373458, 4.538893, 15.479676], [3.373469, 1.951572, 14.577424], [5.614112, 3.245251, 13.626086], [3.373487, 4.538876, 12.730171], [3.373558, 1.951521, 11.828872], [5.614171, 3.245217, 10.878929], [1.132883, 0.657861, 9.97763], [3.373617, 1.951486, 9.081715], [5.614261, 3.245165, 8.130377], [1.132911, 0.657844, 7.228125], [3.373575, 1.951511, 6.47027], [5.61413, 5.832555, 17.48807], [7.854853, 7.126187, 18.728719], [10.09558, 8.419817, 19.471028], [5.614233, 5.832495, 20.388191], [7.854842, 7.126193, 21.335154], [10.095566, 8.419825, 22.244527], [3.373523, 4.538855, 0.463274], [5.614247, 5.832487, 1.372647], [7.854857, 7.126185, 2.31961], [3.373509, 4.538863, 3.236773], [5.614236, 5.832494, 3.979082], [7.85496, 7.126125, 5.219731], [7.854835, 7.126198, 16.237531], [5.614138, 8.419864, 15.479676], [5.614149, 5.832544, 14.577424], [7.854792, 7.126222, 13.626086], [5.614167, 8.419848, 12.730171], [5.614238, 5.832492, 11.828872], [7.854851, 7.126188, 10.878929], [3.373563, 4.538832, 9.97763], [5.614297, 5.832458, 9.081715], [7.854941, 7.126136, 8.130377], [3.373591, 4.538816, 7.228125], [5.614255, 5.832483, 6.47027], [-1.10791, 1.951583, 17.48807], [1.132813, 3.245215, 18.728719], [3.37354, 4.538845, 19.471028], [-1.107807, 1.951524, 20.388191], [1.132802, 3.245222, 21.335154], [3.373526, 4.538853, 22.244527], [5.614203, 0.657884, 0.463274], [7.854927, 1.951516, 1.372647], [10.095537, 3.245213, 2.31961], [5.614189, 0.657892, 3.236773], [7.854916, 1.951522, 3.979082], [10.09564, 3.245154, 5.219731], [1.132795, 3.245226, 16.237531], [7.854818, 4.538893, 15.479676], [7.854829, 1.951572, 14.577424], [1.132752, 3.245251, 13.626086], [7.854847, 4.538876, 12.730171], [7.854918, 1.951521, 11.828872], [1.132811, 3.245217, 10.878929], [5.614243, 0.657861, 9.97763], [7.854977, 1.951486, 9.081715], [1.132901, 3.245165, 8.130377], [5.614271, 0.657844, 7.228125], [7.854935, 1.951511, 6.47027], [1.13277, 5.832555, 17.48807], [3.373493, 7.126187, 18.728719], [5.61422, 8.419817, 19.471028], [1.132873, 5.832495, 20.388191], [3.373482, 7.126193, 21.335154], [5.614206, 8.419825, 22.244527], [7.854883, 4.538855, 0.463274], [10.095607, 5.832487, 1.372647], [12.336217, 7.126185, 2.31961], [7.854869, 4.538863, 3.236773], [10.095596, 5.832494, 3.979082], [12.33632, 7.126125, 5.219731], [3.373475, 7.126198, 16.237531], [10.095498, 8.419864, 15.479676], [10.095509, 5.832544, 14.577424], [3.373432, 7.126222, 13.626086], [10.095527, 8.419848, 12.730171], [10.095598, 5.832492, 11.828872], [3.373491, 7.126188, 10.878929], [7.854923, 4.538832, 9.97763], [10.095657, 5.832458, 9.081715], [3.373581, 7.126136, 8.130377], [7.854951, 4.538816, 7.228125], [10.095615, 5.832483, 6.47027]]}}, {"cell": "Σ3(111) tilt boundary with one C", "site": "interstitial, 6 neighbours at 2.15–2.17 Å and the next at 3.47", "energy_from_the_grain_eV": -3.065, "k_mesh": [5, 5, 2], "energy_eV": -998370.6665859228, "stress_GPa": [[2.2775, 0.264, 0.0116], [0.264, 2.5823, -0.0067], [0.0116, -0.0067, 0.1969]], "total_site_moment_bohr_magnetons": 0.0, "start_made_by": "relaxation in the learned potential PET-OMat", "start_angstrom": {"symbols": ["W", "W", "W", "W", "W", "W", "W", "W", "W", "W", "W", "W", "W", "W", "W", "W", "W", "W", "W", "W", "W", "W", "W", "W", "W", "W", "W", "W", "W", "W", "W", "W", "W", "W", "W", "W", "W", "W", "W", "W", "W", "W", "W", "W", "W", "W", "W", "W", "W", "W", "W", "W", "W", "W", "W", "W", "W", "W", "W", "W", "W", "W", "W", "W", "W", "W", "W", "W", "W", "W", "W", "W", "W", "W", "W", "W", "W", "W", "W", "W", "W", "W", "W", "W", "W", "W", "W", "W", "W", "W", "W", "W", "W", "W", "W", "W", "C"], "cell": [[8.96272, 0.0, 0.0], [4.48136, 7.761943, 0.0], [-2.24068, 1.293657, 22.683283]], "positions": [[3.373692, 1.954388, 17.491549], [5.614012, 3.247988, 18.73241], [7.854598, 4.541746, 19.473078], [3.372503, 1.954131, 20.388219], [5.613278, 3.248412, 21.335834], [7.85438, 4.540267, 22.241865], [1.129783, 0.66233, 0.461505], [3.37595, 1.966848, 1.373893], [5.618075, 3.245642, 2.319894], [1.137812, 0.657695, 3.238636], [3.398841, 1.929779, 3.97848], [5.662966, 3.219724, 5.224857], [5.613376, 3.248355, 16.24313], [3.372566, 4.542087, 15.488208], [3.373081, 1.955319, 14.585068], [5.613139, 3.248493, 13.633248], [3.373429, 4.54159, 12.736455], [3.373463, 1.952078, 11.837333], [5.61412, 3.247926, 10.889408], [1.129965, 0.662225, 9.988013], [3.376277, 1.966238, 9.089026], [5.617256, 3.246116, 8.140592], [1.13783, 0.657683, 7.235888], [3.397911, 1.929663, 6.479286], [5.614142, 5.834962, 17.491549], [7.855611, 7.128429, 18.730677], [10.095237, 8.422647, 19.473078], [5.613772, 5.83612, 20.388219], [7.852439, 7.13026, 21.332271], [10.096408, 8.423576, 22.241865], [3.374407, 4.541025, 0.451978], [5.604481, 5.826777, 1.373893], [7.843871, 7.135208, 2.306078], [3.361115, 4.548698, 3.301389], [5.648029, 5.825488, 3.97848], [7.832787, 7.141607, 5.22416], [7.853676, 7.129546, 16.241575], [5.613063, 8.423165, 15.486253], [5.61303, 5.835026, 14.585068], [7.854154, 7.12927, 13.634105], [5.61451, 8.42233, 12.738668], [5.616029, 5.836316, 11.837333], [7.852874, 7.130009, 10.88674], [3.37447, 4.540988, 9.998211], [5.605172, 5.826798, 9.089026], [7.844759, 7.134694, 8.153523], [3.363281, 4.547448, 7.173887], [5.647665, 5.826351, 6.479286], [-1.108073, 1.954357, 17.49203], [1.132518, 3.24908, 18.732263], [3.372605, 4.542065, 19.47277], [-1.107243, 1.953879, 20.38905], [1.132464, 3.245559, 21.336151], [3.373653, 4.541459, 22.24304], [5.616521, 0.66216, 0.459655], [7.856545, 1.953262, 1.371691], [10.099028, 3.249312, 2.317662], [5.619573, 0.67027, 3.232103], [7.875138, 1.942526, 3.981265], [10.208876, 3.265037, 5.222906], [1.131822, 3.247967, 16.243094], [7.85405, 4.541709, 15.486556], [7.854335, 1.954537, 14.585311], [1.132816, 3.247839, 13.632959], [7.854402, 4.542104, 12.739518], [7.854592, 1.95439, 11.838129], [1.132884, 3.246435, 10.890371], [5.616746, 0.662391, 9.990058], [7.856713, 1.953163, 9.092074], [1.136481, 3.249989, 8.142865], [5.619151, 0.670207, 7.241895], [7.874168, 1.943087, 6.477963], [1.132827, 5.835202, 17.491744], [3.372319, 7.12853, 18.732263], [5.613574, 8.422869, 19.469792], [1.132614, 5.835325, 20.392265], [3.375342, 7.130337, 21.336151], [5.612309, 8.4236, 22.244942], [7.85466, 4.538729, 0.459655], [10.100342, 5.832434, 1.357829], [12.336733, 7.125132, 2.317662], [7.849162, 4.532031, 3.232103], [10.000031, 5.890348, 3.940414], [12.378039, 7.022138, 5.222906], [3.372936, 7.129689, 16.243094], [10.094996, 8.423142, 15.486556], [10.095787, 5.835064, 14.585957], [3.373544, 7.128892, 13.632959], [10.09483, 8.42264, 12.739518], [10.093926, 5.836137, 11.841594], [3.374793, 7.129536, 10.890371], [7.854572, 4.538419, 9.990058], [10.100422, 5.832387, 9.106395], [3.373515, 7.124643, 8.142865], [7.849004, 4.532427, 7.241895], [10.002526, 5.888907, 6.518579], [2.544297, 5.020289, 5.230607]]}, "relaxed_by_dft_angstrom": {"symbols": ["W", "W", "W", "W", "W", "W", "W", "W", "W", "W", "W", "W", "W", "W", "W", "W", "W", "W", "W", "W", "W", "W", "W", "W", "W", "W", "W", "W", "W", "W", "W", "W", "W", "W", "W", "W", "W", "W", "W", "W", "W", "W", "W", "W", "W", "W", "W", "W", "W", "W", "W", "W", "W", "W", "W", "W", "W", "W", "W", "W", "W", "W", "W", "W", "W", "W", "W", "W", "W", "W", "W", "W", "W", "W", "W", "W", "W", "W", "W", "W", "W", "W", "W", "W", "W", "W", "W", "W", "W", "W", "W", "W", "W", "W", "W", "W", "C"], "cell": [[8.96272, 0.0, 0.0], [4.48136, 7.761943, 0.0], [-2.24068, 1.293657, 22.683283]], "positions": [[3.373732, 1.954986, 17.490681], [5.613503, 3.248282, 18.731727], [7.856664, 4.539897, 19.476444], [3.373682, 1.95179, 20.386913], [5.614801, 3.247532, 21.340098], [7.858617, 4.538035, 22.24325], [1.133448, 0.660215, 0.465383], [3.383549, 1.969812, 1.374141], [5.627798, 3.240029, 2.317238], [1.145272, 0.653388, 3.232777], [3.406975, 1.925676, 3.982009], [5.641876, 3.231901, 5.226219], [5.613544, 3.248259, 16.243232], [3.37051, 4.543275, 15.492116], [3.371529, 1.956847, 14.587241], [5.611473, 3.249454, 13.633202], [3.372301, 4.54224, 12.73713], [3.373707, 1.954404, 11.832456], [5.615377, 3.2472, 10.889407], [1.130464, 0.661937, 9.985625], [3.380302, 1.971272, 9.089256], [5.622947, 3.242829, 8.143044], [1.140796, 0.655972, 7.239586], [3.403666, 1.924125, 6.477731], [5.613644, 5.834628, 17.490681], [7.856548, 7.127888, 18.726426], [10.097872, 8.421784, 19.476444], [5.616388, 5.83627, 20.386913], [7.856371, 7.12799, 21.332882], [10.100461, 8.421022, 22.24325], [3.375415, 4.540443, 0.46648], [5.605714, 5.818714, 1.374141], [7.843781, 7.135259, 2.299385], [3.353337, 4.553189, 3.307557], [5.655649, 5.820494, 3.982009], [7.834748, 7.140474, 5.226345], [7.852123, 7.130443, 16.240021], [5.612103, 8.423719, 15.488674], [5.610932, 5.835605, 14.587241], [7.852325, 7.130326, 13.63176], [5.612929, 8.423242, 12.741305], [5.614136, 5.834941, 11.832456], [7.849192, 7.132135, 10.889705], [3.372517, 4.542116, 9.984702], [5.602826, 5.820796, 9.089256], [7.840956, 7.13689, 8.161459], [3.354217, 4.552681, 7.162168], [5.655339, 5.824136, 6.477731], [-1.110119, 1.955538, 17.488378], [1.134882, 3.249621, 18.730222], [3.374461, 4.540993, 19.475587], [-1.106425, 1.953406, 20.384004], [1.136022, 3.247298, 21.340135], [3.376718, 4.53969, 22.243866], [5.619263, 0.656295, 0.463288], [7.858015, 1.952412, 1.374955], [10.097513, 3.244732, 2.323964], [5.627186, 0.668073, 3.240779], [7.882889, 1.938051, 3.986943], [10.207906, 3.280857, 5.223665], [1.128992, 3.247849, 16.243339], [7.853545, 4.542802, 15.485959], [7.852728, 1.955465, 14.584748], [1.132289, 3.247075, 13.630957], [7.854287, 4.543483, 12.740729], [7.853392, 1.955082, 11.834152], [1.133275, 3.246937, 10.889653], [5.615805, 0.658218, 9.987027], [7.856098, 1.953519, 9.090316], [1.133024, 3.24737, 8.13665], [5.623429, 0.667961, 7.233109], [7.877162, 1.941358, 6.476269], [1.129991, 5.836839, 17.491879], [3.373033, 7.126212, 18.730222], [5.61376, 8.422762, 19.47199], [1.133359, 5.834894, 20.38988], [3.375614, 7.126386, 21.340135], [5.610893, 8.424418, 22.2415], [7.86111, 4.539288, 0.463288], [10.101847, 5.831564, 1.353268], [12.339942, 7.128734, 2.323964], [7.854871, 4.526537, 3.240779], [9.985085, 5.898977, 3.938511], [12.363854, 7.015068, 5.223665], [3.371622, 7.132199, 16.243339], [10.093796, 8.423032, 15.485959], [10.09489, 5.835581, 14.588156], [3.373942, 7.12973, 13.630957], [10.093578, 8.422049, 12.740729], [10.094103, 5.836035, 11.840194], [3.374554, 7.128946, 10.889653], [7.857715, 4.541321, 9.987027], [10.100347, 5.83243, 9.107985], [3.374053, 7.128946, 8.13665], [7.85309, 4.529847, 7.233109], [9.982974, 5.900196, 6.515854], [2.519735, 5.03447, 5.229455]]}}, {"cell": "Σ3(111) tilt boundary with one C", "site": "interstitial, with like sites only 2.83 Å apart, 6 neighbours at 2.13–2.21 Å and the next at 3.41", "energy_from_the_grain_eV": -2.467, "k_mesh": [5, 5, 2], "energy_eV": -998370.0694333822, "stress_GPa": [[2.1425, -0.3176, -0.0135], [-0.3176, 2.5199, -0.0129], [-0.0135, -0.0129, 0.2909]], "total_site_moment_bohr_magnetons": 0.0, "start_made_by": "relaxation in the learned potential PET-OMat", "start_angstrom": {"symbols": ["W", "W", "W", "W", "W", "W", "W", "W", "W", "W", "W", "W", "W", "W", "W", "W", "W", "W", "W", "W", "W", "W", "W", "W", "W", "W", "W", "W", "W", "W", "W", "W", "W", "W", "W", "W", "W", "W", "W", "W", "W", "W", "W", "W", "W", "W", "W", "W", "W", "W", "W", "W", "W", "W", "W", "W", "W", "W", "W", "W", "W", "W", "W", "W", "W", "W", "W", "W", "W", "W", "W", "W", "W", "W", "W", "W", "W", "W", "W", "W", "W", "W", "W", "W", "W", "W", "W", "W", "W", "W", "W", "W", "W", "W", "W", "W", "C"], "cell": [[8.96272, 0.0, 0.0], [4.48136, 7.761943, 0.0], [-2.24068, 1.293657, 22.683283]], "positions": [[3.38168, 1.951291, 17.470695], [5.631841, 3.249943, 18.714359], [7.86651, 4.543502, 19.461296], [3.38663, 1.956239, 20.366783], [5.630587, 3.248583, 21.320198], [7.864, 4.541249, 22.244224], [1.152355, 0.667115, 0.51032], [3.479636, 2.012226, 1.266667], [5.63097, 3.252724, 2.281728], [1.137479, 0.658158, 4.459141], [3.45742, 1.998656, 3.893565], [5.625173, 3.249079, 5.195489], [5.61503, 3.242138, 16.222795], [3.375275, 4.535562, 15.464448], [3.374117, 1.946055, 14.562509], [5.614442, 3.240391, 13.61082], [3.374919, 4.533519, 12.714167], [3.376186, 1.947587, 11.812766], [5.613404, 3.239697, 10.857214], [1.132575, 0.652783, 9.98426], [3.370469, 1.945217, 9.055955], [5.612613, 3.240285, 8.100304], [1.129523, 0.651906, 7.229269], [3.361736, 1.941213, 6.4148], [5.62278, 5.833877, 17.472062], [7.868158, 7.133053, 18.719204], [10.111531, 8.428671, 19.461812], [5.630446, 5.840552, 20.370544], [7.864202, 7.130518, 21.324259], [10.109318, 8.426433, 22.237707], [3.365883, 4.553325, 0.433952], [5.59961, 5.817936, 1.336993], [7.749266, 7.1838, 2.381204], [3.360097, 4.55341, 3.206837], [5.600752, 5.773686, 3.912941], [7.895904, 7.092423, 5.281328], [7.85623, 7.122764, 16.227138], [5.615061, 8.415568, 15.466851], [5.615053, 5.828388, 14.563055], [7.855221, 7.121807, 13.613427], [5.614536, 8.41466, 12.714398], [5.61421, 5.824638, 11.813589], [7.856086, 7.120759, 10.86807], [3.376039, 4.532751, 9.961509], [5.613379, 5.830773, 9.060402], [7.857282, 7.121584, 8.135024], [3.381894, 4.530776, 7.20858], [5.615537, 5.844165, 6.422147], [-1.100494, 1.952316, 17.473115], [1.14148, 3.249235, 18.704857], [3.388335, 4.546792, 19.447209], [-1.094651, 1.957852, 20.390858], [1.145498, 3.251625, 21.297314], [3.400578, 4.552615, 22.206755], [5.624122, 0.641904, 0.434145], [7.836374, 1.944116, 1.337892], [10.093529, 3.123141, 2.381179], [5.620785, 0.637007, 3.206996], [7.798462, 1.96483, 3.913563], [10.089209, 3.292571, 5.281445], [1.134602, 3.242222, 16.217281], [7.855187, 4.535388, 15.465011], [7.855493, 1.946351, 14.562394], [1.133385, 3.240374, 13.610491], [7.854059, 4.533498, 12.714804], [7.852434, 1.947435, 11.813526], [1.133098, 3.241304, 10.867061], [5.61425, 0.655855, 9.961769], [7.856715, 1.945087, 9.060506], [1.133679, 3.242767, 8.13444], [5.613929, 0.663881, 7.208894], [7.868266, 1.94214, 6.422633], [1.139595, 5.834438, 17.471055], [3.387176, 7.137814, 18.715102], [5.62467, 8.42676, 19.461673], [1.144528, 5.839791, 20.366787], [3.385382, 7.137215, 21.320228], [5.621965, 8.42436, 22.245025], [7.876889, 4.549698, 0.455218], [10.095353, 5.829937, 1.361189], [12.356333, 7.136534, 2.339031], [7.854021, 4.536356, 3.216668], [10.074549, 5.81885, 3.952613], [12.291883, 7.097773, 5.232187], [3.374759, 7.122187, 16.224024], [10.096784, 8.416423, 15.465684], [10.095882, 5.8284, 14.563551], [3.373993, 7.121605, 13.612396], [10.095916, 8.415857, 12.714499], [10.095848, 5.827592, 11.817179], [3.372218, 7.120348, 10.866758], [7.851895, 4.532374, 9.96391], [10.096022, 5.828067, 9.072818], [3.370221, 7.120142, 8.126022], [7.84594, 4.530605, 7.217937], [10.093501, 5.827857, 6.46241], [1.962557, 1.133914, 2.519815]]}, "relaxed_by_dft_angstrom": {"symbols": ["W", "W", "W", "W", "W", "W", "W", "W", "W", "W", "W", "W", "W", "W", "W", "W", "W", "W", "W", "W", "W", "W", "W", "W", "W", "W", "W", "W", "W", "W", "W", "W", "W", "W", "W", "W", "W", "W", "W", "W", "W", "W", "W", "W", "W", "W", "W", "W", "W", "W", "W", "W", "W", "W", "W", "W", "W", "W", "W", "W", "W", "W", "W", "W", "W", "W", "W", "W", "W", "W", "W", "W", "W", "W", "W", "W", "W", "W", "W", "W", "W", "W", "W", "W", "W", "W", "W", "W", "W", "W", "W", "W", "W", "W", "W", "W", "C"], "cell": [[8.96272, 0.0, 0.0], [4.48136, 7.761943, 0.0], [-2.24068, 1.293657, 22.683283]], "positions": [[3.381588, 1.953427, 17.471589], [5.624136, 3.244354, 18.710959], [7.858551, 4.538304, 19.460507], [3.379469, 1.949153, 20.36178], [5.626495, 3.242167, 21.32474], [7.858443, 4.538551, 22.236013], [1.150652, 0.665671, 0.516933], [3.481857, 2.011332, 1.261756], [5.631534, 3.252489, 2.278196], [1.147209, 0.663365, 4.419324], [3.458788, 1.998116, 3.888427], [5.620596, 3.245746, 5.211138], [5.619148, 3.244952, 16.22098], [3.379235, 4.538085, 15.465752], [3.379192, 1.949816, 14.567732], [5.618733, 3.244167, 13.610664], [3.378652, 4.538191, 12.718957], [3.380575, 1.951746, 11.813285], [5.618019, 3.244064, 10.866094], [1.138625, 0.657842, 9.977587], [3.372206, 1.947276, 9.058849], [5.616526, 3.243281, 8.115518], [1.132129, 0.654332, 7.229166], [3.376248, 1.94978, 6.409276], [5.619702, 5.832105, 17.465332], [7.864602, 7.129579, 18.716099], [10.106321, 8.423331, 19.4654], [5.625764, 5.836131, 20.363554], [7.859279, 7.1261, 21.325447], [10.102736, 8.421415, 22.229912], [3.358208, 4.548497, 0.441905], [5.591671, 5.811987, 1.337279], [7.750409, 7.179441, 2.367929], [3.356742, 4.546383, 3.20835], [5.589033, 5.756451, 3.922296], [7.876666, 7.093223, 5.269748], [7.858794, 7.123691, 16.225681], [5.618963, 8.419433, 15.470798], [5.618768, 5.831606, 14.566235], [7.859128, 7.125694, 13.615027], [5.61872, 8.418688, 12.719231], [5.61922, 5.829384, 11.814709], [7.860541, 7.125678, 10.871881], [3.380599, 4.53635, 9.963109], [5.617775, 5.8385, 9.064471], [7.861017, 7.126295, 8.132098], [3.387911, 4.534021, 7.218179], [5.619501, 5.836853, 6.428762], [-1.104219, 1.951165, 17.471975], [1.13789, 3.245045, 18.70176], [3.384949, 4.542777, 19.456095], [-1.098171, 1.954721, 20.379431], [1.142246, 3.248011, 21.298546], [3.396496, 4.549373, 22.201043], [5.61726, 0.635879, 0.4418], [7.828216, 1.938162, 1.336938], [10.091832, 3.123952, 2.367898], [5.614669, 0.635535, 3.208369], [7.77908, 1.963729, 3.922125], [10.080531, 3.276237, 5.269619], [1.138372, 3.245857, 16.216749], [7.859235, 4.537524, 15.466487], [7.858945, 1.9502, 14.56721], [1.137713, 3.244078, 13.611873], [7.858824, 4.537878, 12.719949], [7.857223, 1.951939, 11.814215], [1.138306, 3.245225, 10.871495], [5.61839, 0.660036, 9.963111], [7.864838, 1.94656, 9.064774], [1.139068, 3.245577, 8.13214], [5.620216, 0.667981, 7.218651], [7.863888, 1.949171, 6.428493], [1.141039, 5.83378, 17.471389], [3.380582, 7.131544, 18.71282], [5.617931, 8.41921, 19.461226], [1.135903, 5.834891, 20.361914], [3.379357, 7.134447, 21.325485], [5.617933, 8.419118, 22.236132], [7.876956, 4.548823, 0.458379], [10.095615, 5.830007, 1.361299], [12.341197, 7.12635, 2.327052], [7.853901, 4.535645, 3.212327], [10.06607, 5.812559, 3.958299], [12.304256, 7.104981, 5.218872], [3.378774, 7.124991, 16.223596], [10.100792, 8.419812, 15.467725], [10.100167, 5.83305, 14.567324], [3.378935, 7.126005, 13.612846], [10.100571, 8.419317, 12.719548], [10.099835, 5.831781, 11.817152], [3.377374, 7.12486, 10.871087], [7.856124, 4.536105, 9.963758], [10.100453, 5.832126, 9.075086], [3.374521, 7.123394, 8.12566], [7.850989, 4.533201, 7.231012], [10.100997, 5.832701, 6.468778], [1.962504, 1.134282, 2.506554]]}}, {"cell": "clean Σ5(310) tilt boundary", "k_mesh": [4, 3, 2], "energy_eV": -1122879.6833611936, "stress_GPa": [[5.3505, -0.0, -0.0], [-0.0, 3.3657, -0.0], [-0.0, -0.0, 0.2856]], "total_site_moment_bohr_magnetons": 0.0, "start_made_by": "relaxation in the learned potential PET-OMat", "start_angstrom": {"symbols": ["W", "W", "W", "W", "W", "W", "W", "W", "W", "W", "W", "W", "W", "W", "W", "W", "W", "W", "W", "W", "W", "W", "W", "W", "W", "W", "W", "W", "W", "W", "W", "W", "W", "W", "W", "W", "W", "W", "W", "W", "W", "W", "W", "W", "W", "W", "W", "W", "W", "W", "W", "W", "W", "W", "W", "W", "W", "W", "W", "W", "W", "W", "W", "W", "W", "W", "W", "W", "W", "W", "W", "W", "W", "W", "W", "W", "W", "W", "W", "W", "W", "W", "W", "W", "W", "W", "W", "W", "W", "W", "W", "W", "W", "W", "W", "W", "W", "W", "W", "W", "W", "W", "W", "W", "W", "W", "W", "W"], "cell": [[9.5064, 0.0, 0.0], [0.0, 10.020625, -0.0], [0.0, 0.0, 18.675206]], "positions": [[2.373036, 4.049415, 14.532093], [3.667235, 2.016267, 15.774028], [3.725442, 5.015273, 16.673245], [2.123932, 3.023642, 17.701114], [0.545757, 0.999343, 0.038928], [3.714557, 4.023416, 1.012449], [2.123932, 1.999118, 2.02547], [2.141042, 5.017799, 3.053339], [3.667235, 3.006492, 3.952556], [1.078836, 2.016267, 13.290159], [2.605029, 0.00496, 12.390942], [2.622139, 3.023642, 11.363073], [1.031514, 0.999343, 10.350052], [8.953514, 9.033728, 9.376531], [2.622139, 1.999118, 8.363511], [1.020629, 0.007487, 7.335642], [1.078836, 3.006492, 6.436425], [2.373036, 0.973344, 5.19449], [3.957436, 9.059728, 14.532093], [5.251635, 7.02658, 15.774028], [5.309842, 0.00496, 16.673245], [3.708332, 8.033954, 17.701114], [2.130157, 6.009656, 0.038928], [5.298957, 9.033728, 1.012449], [3.708332, 7.00943, 2.02547], [3.725442, 0.007487, 3.053339], [5.251635, 8.016805, 3.952556], [2.663236, 7.02658, 13.290159], [4.189429, 5.015273, 12.390942], [4.206539, 8.033954, 11.363073], [2.615914, 6.009656, 10.350052], [1.031514, 4.023416, 9.376531], [4.206539, 7.00943, 8.363511], [2.605029, 5.017799, 7.335642], [2.663236, 8.016805, 6.436425], [3.957436, 5.983657, 5.19449], [5.541836, 4.049415, 14.532093], [6.836035, 2.016267, 15.774028], [6.894242, 5.015273, 16.673245], [5.292732, 3.023642, 17.701114], [3.714557, 0.999343, 0.038928], [6.883357, 4.023416, 1.012449], [5.292732, 1.999118, 2.02547], [5.309842, 5.017799, 3.053339], [6.836035, 3.006492, 3.952556], [4.247636, 2.016267, 13.290159], [5.773829, 0.00496, 12.390942], [5.790939, 3.023642, 11.363073], [4.200314, 0.999343, 10.350052], [2.615914, 9.033728, 9.376531], [5.790939, 1.999118, 8.363511], [4.189429, 0.007487, 7.335642], [4.247636, 3.006492, 6.436425], [5.541836, 0.973344, 5.19449], [7.126236, 9.059728, 14.532093], [8.420435, 7.02658, 15.774028], [8.478642, 0.00496, 16.673245], [6.877132, 8.033954, 17.701114], [5.298957, 6.009656, 0.038928], [8.467757, 9.033728, 1.012449], [6.877132, 7.00943, 2.02547], [6.894242, 0.007487, 3.053339], [8.420435, 8.016805, 3.952556], [5.832036, 7.02658, 13.290159], [7.358229, 5.015273, 12.390942], [7.375339, 8.033954, 11.363073], [5.784714, 6.009656, 10.350052], [4.200314, 4.023416, 9.376531], [7.375339, 7.00943, 8.363511], [5.773829, 5.017799, 7.335642], [5.832036, 8.016805, 6.436425], [7.126236, 5.983657, 5.19449], [8.710636, 4.049415, 14.532093], [0.498435, 2.016267, 15.774028], [0.556642, 5.015273, 16.673245], [8.461532, 3.023642, 17.701114], [6.883357, 0.999343, 0.038928], [0.545757, 4.023416, 1.012449], [8.461532, 1.999118, 2.02547], [8.478642, 5.017799, 3.053339], [0.498435, 3.006492, 3.952556], [7.416436, 2.016267, 13.290159], [8.942629, 0.00496, 12.390942], [8.959739, 3.023642, 11.363073], [7.369114, 0.999343, 10.350052], [5.784714, 9.033728, 9.376531], [8.959739, 1.999118, 8.363511], [7.358229, 0.007487, 7.335642], [7.416436, 3.006492, 6.436425], [8.710636, 0.973344, 5.19449], [0.788636, 9.059728, 14.532093], [2.082835, 7.02658, 15.774028], [2.141042, 0.00496, 16.673245], [0.539532, 8.033954, 17.701114], [8.467757, 6.009656, 0.038928], [2.130157, 9.033728, 1.012449], [0.539532, 7.00943, 2.02547], [0.556642, 0.007487, 3.053339], [2.082835, 8.016805, 3.952556], [9.000836, 7.02658, 13.290159], [1.020629, 5.015273, 12.390942], [1.037739, 8.033954, 11.363073], [8.953514, 6.009656, 10.350052], [7.369114, 4.023416, 9.376531], [1.037739, 7.00943, 8.363511], [8.942629, 5.017799, 7.335642], [9.000836, 8.016805, 6.436425], [0.788636, 5.983657, 5.19449]]}, "relaxed_by_dft_angstrom": {"symbols": ["W", "W", "W", "W", "W", "W", "W", "W", "W", "W", "W", "W", "W", "W", "W", "W", "W", "W", "W", "W", "W", "W", "W", "W", "W", "W", "W", "W", "W", "W", "W", "W", "W", "W", "W", "W", "W", "W", "W", "W", "W", "W", "W", "W", "W", "W", "W", "W", "W", "W", "W", "W", "W", "W", "W", "W", "W", "W", "W", "W", "W", "W", "W", "W", "W", "W", "W", "W", "W", "W", "W", "W", "W", "W", "W", "W", "W", "W", "W", "W", "W", "W", "W", "W", "W", "W", "W", "W", "W", "W", "W", "W", "W", "W", "W", "W", "W", "W", "W", "W", "W", "W", "W", "W", "W", "W", "W", "W"], "cell": [[9.5064, 0.0, 0.0], [0.0, 10.020625, 0.0], [0.0, 0.0, 18.675206]], "positions": [[2.373036, 4.037517, 14.532093], [3.594431, 2.003115, 15.765223], [3.662428, 5.007804, 16.67887], [2.076861, 3.022158, 17.704202], [0.490946, 1.002311, 0.036377], [3.659746, 4.020448, 1.015001], [2.076861, 2.000601, 2.022382], [2.078028, 5.025268, 3.047714], [3.594431, 3.019645, 3.961361], [1.15164, 2.003115, 13.298964], [2.668043, -0.002508, 12.385317], [2.66921, 3.022158, 11.359985], [1.086325, 1.002311, 10.352604], [9.008325, 9.030761, 9.37398], [2.66921, 2.000601, 8.366599], [1.083643, 0.014955, 7.341267], [1.15164, 3.019645, 6.42762], [2.373036, 0.985242, 5.19449], [3.957436, 9.047829, 14.532093], [5.178831, 7.013427, 15.765223], [5.246828, -0.002508, 16.67887], [3.661261, 8.032471, 17.704202], [2.075346, 6.012623, 0.036377], [5.244146, 9.030761, 1.015001], [3.661261, 7.010914, 2.022382], [3.662428, 0.014955, 3.047714], [5.178831, 8.029957, 3.961361], [2.73604, 7.013427, 13.298964], [4.252443, 5.007804, 12.385317], [4.25361, 8.032471, 11.359985], [2.670725, 6.012623, 10.352604], [1.086325, 4.020448, 9.37398], [4.25361, 7.010914, 8.366599], [2.668043, 5.025268, 7.341267], [2.73604, 8.029957, 6.42762], [3.957436, 5.995555, 5.19449], [5.541836, 4.037517, 14.532093], [6.763231, 2.003115, 15.765223], [6.831228, 5.007804, 16.67887], [5.245661, 3.022158, 17.704202], [3.659746, 1.002311, 0.036377], [6.828546, 4.020448, 1.015001], [5.245661, 2.000601, 2.022382], [5.246828, 5.025268, 3.047714], [6.763231, 3.019645, 3.961361], [4.32044, 2.003115, 13.298964], [5.836843, -0.002508, 12.385317], [5.83801, 3.022158, 11.359985], [4.255125, 1.002311, 10.352604], [2.670725, 9.030761, 9.37398], [5.83801, 2.000601, 8.366599], [4.252443, 0.014955, 7.341267], [4.32044, 3.019645, 6.42762], [5.541836, 0.985242, 5.19449], [7.126236, 9.047829, 14.532093], [8.347631, 7.013427, 15.765223], [8.415628, -0.002508, 16.67887], [6.830061, 8.032471, 17.704202], [5.244146, 6.012623, 0.036377], [8.412946, 9.030761, 1.015001], [6.830061, 7.010914, 2.022382], [6.831228, 0.014955, 3.047714], [8.347631, 8.029957, 3.961361], [5.90484, 7.013427, 13.298964], [7.421243, 5.007804, 12.385317], [7.42241, 8.032471, 11.359985], [5.839525, 6.012623, 10.352604], [4.255125, 4.020448, 9.37398], [7.42241, 7.010914, 8.366599], [5.836843, 5.025268, 7.341267], [5.90484, 8.029957, 6.42762], [7.126236, 5.995555, 5.19449], [8.710636, 4.037517, 14.532093], [0.425631, 2.003115, 15.765223], [0.493628, 5.007804, 16.67887], [8.414461, 3.022158, 17.704202], [6.828546, 1.002311, 0.036377], [0.490946, 4.020448, 1.015001], [8.414461, 2.000601, 2.022382], [8.415628, 5.025268, 3.047714], [0.425631, 3.019645, 3.961361], [7.48924, 2.003115, 13.298964], [9.005643, -0.002508, 12.385317], [9.00681, 3.022158, 11.359985], [7.423925, 1.002311, 10.352604], [5.839525, 9.030761, 9.37398], [9.00681, 2.000601, 8.366599], [7.421243, 0.014955, 7.341267], [7.48924, 3.019645, 6.42762], [8.710636, 0.985242, 5.19449], [0.788636, 9.047829, 14.532093], [2.010031, 7.013427, 15.765223], [2.078028, -0.002508, 16.67887], [0.492461, 8.032471, 17.704202], [8.412946, 6.012623, 0.036377], [2.075346, 9.030761, 1.015001], [0.492461, 7.010914, 2.022382], [0.493628, 0.014955, 3.047714], [2.010031, 8.029957, 3.961361], [9.07364, 7.013427, 13.298964], [1.083643, 5.007804, 12.385317], [1.08481, 8.032471, 11.359985], [9.008325, 6.012623, 10.352604], [7.423925, 4.020448, 9.37398], [1.08481, 7.010914, 8.366599], [9.005643, 5.025268, 7.341267], [9.07364, 8.029957, 6.42762], [0.788636, 5.995555, 5.19449]]}}, {"cell": "Σ5(310) tilt boundary with one C", "site": "interstitial, 8 neighbours at 2.24–2.56 Å and the next at 3.45", "energy_from_the_grain_eV": -2.86, "k_mesh": [4, 3, 2], "energy_eV": -1123132.1127775165, "stress_GPa": [[5.239, 0.0, 0.622], [0.0, 3.3232, 0.0], [0.622, 0.0, -0.2323]], "total_site_moment_bohr_magnetons": 0.0, "start_made_by": "relaxation in the learned potential PET-OMat", "start_angstrom": {"symbols": ["W", "W", "W", "W", "W", "W", "W", "W", "W", "W", "W", "W", "W", "W", "W", "W", "W", "W", "W", "W", "W", "W", "W", "W", "W", "W", "W", "W", "W", "W", "W", "W", "W", "W", "W", "W", "W", "W", "W", "W", "W", "W", "W", "W", "W", "W", "W", "W", "W", "W", "W", "W", "W", "W", "W", "W", "W", "W", "W", "W", "W", "W", "W", "W", "W", "W", "W", "W", "W", "W", "W", "W", "W", "W", "W", "W", "W", "W", "W", "W", "W", "W", "W", "W", "W", "W", "W", "W", "W", "W", "W", "W", "W", "W", "W", "W", "W", "W", "W", "W", "W", "W", "W", "W", "W", "W", "W", "W", "C"], "cell": [[9.5064, 0.0, 0.0], [0.0, 10.020625, 0.0], [0.0, 0.0, 18.675206]], "positions": [[2.374736, 4.040214, 14.536927], [3.620406, 2.009113, 15.771715], [3.688536, 5.012193, 16.679343], [2.107097, 3.026569, 17.707239], [0.527092, 1.0075, 0.035947], [3.697567, 4.026089, 1.015914], [2.119535, 2.010556, 2.021359], [2.117911, 5.030549, 3.038938], [3.637003, 3.028642, 3.960003], [1.130003, 2.009086, 13.303638], [2.644245, 0.002209, 12.393721], [2.641873, 3.02693, 11.365857], [1.052896, 1.0075, 10.36396], [8.964276, 9.031427, 9.391464], [2.637315, 2.007111, 8.374905], [1.027627, 0.035933, 7.39094], [1.121157, 3.016223, 6.437767], [2.378917, 0.931248, 5.180839], [3.958893, 9.050403, 14.537032], [5.205555, 7.018353, 15.772743], [5.273806, 0.00312, 16.678977], [3.695349, 8.037751, 17.702934], [2.11186, 6.014022, 0.030829], [5.290685, 9.035661, 1.011158], [3.714416, 7.011198, 2.009375], [3.721029, 0.025324, 3.031329], [5.235531, 8.038439, 3.952737], [2.713534, 7.018727, 13.302089], [4.229296, 5.01184, 12.394866], [4.224007, 8.036426, 11.366995], [2.642344, 6.01505, 10.362024], [1.055036, 4.023493, 9.38267], [4.209026, 7.016867, 8.368607], [2.637024, 5.031988, 7.34088], [2.620914, 8.048973, 6.42934], [3.946316, 6.033315, 5.196724], [5.543195, 4.039062, 14.537556], [6.789318, 2.00853, 15.773824], [6.857093, 5.01184, 16.680247], [5.277086, 3.028062, 17.708471], [3.697697, 1.008268, 0.035804], [6.863764, 4.027708, 1.020197], [5.287528, 2.01022, 2.024498], [5.281045, 5.032911, 3.058463], [6.798544, 3.022242, 3.964509], [4.297071, 2.00853, 13.30129], [5.812583, 0.00312, 12.396135], [5.809302, 3.028062, 11.366642], [4.221153, 1.006567, 10.358935], [2.632707, 9.034369, 9.381333], [5.798861, 2.01022, 8.375409], [4.200033, 0.014558, 7.340474], [4.287845, 3.022242, 6.435398], [5.543195, 0.990317, 5.199953], [7.127497, 9.050403, 14.53808], [8.372855, 7.018727, 15.773024], [8.442144, 0.002209, 16.681392], [6.862381, 8.036426, 17.708117], [5.281193, 6.015558, 0.039271], [8.453681, 9.034369, 1.018575], [6.877362, 7.016867, 2.0313], [6.886356, 0.014558, 3.059432], [8.465475, 8.048973, 3.970568], [5.880834, 7.018353, 13.30237], [7.397853, 5.012193, 12.395769], [7.39104, 8.037751, 11.372179], [5.805195, 6.015558, 10.360636], [4.222624, 4.027708, 9.379711], [7.371972, 7.011198, 8.390532], [5.805344, 5.032911, 7.341444], [5.850858, 8.038439, 6.447171], [7.140073, 6.033315, 5.203183], [8.711654, 4.040214, 14.538186], [0.449986, 2.009086, 15.771476], [0.518445, 5.011723, 16.679769], [8.444515, 3.02693, 17.709255], [6.865235, 1.006567, 0.040972], [0.524952, 4.023493, 1.017238], [8.449073, 2.007111, 2.025002], [8.449365, 5.031988, 3.059026], [0.458832, 3.016223, 3.96214], [7.465983, 2.009113, 13.303399], [8.981868, 0.00263, 12.396195], [8.979291, 3.026569, 11.367874], [7.388691, 1.008268, 10.364104], [5.795703, 9.035661, 9.38875], [8.966853, 2.010556, 8.378548], [7.365361, 0.025324, 7.368578], [7.449387, 3.028642, 6.439905], [8.707472, 0.931248, 5.219067], [0.789995, 9.050443, 14.537556], [2.034827, 7.018292, 15.770299], [2.104521, 0.00263, 16.678917], [0.524059, 8.036916, 17.706296], [8.444044, 6.01505, 0.037884], [2.122112, 9.031427, 1.008444], [0.537033, 7.008883, 2.008515], [0.552363, 0.035933, 3.008966], [2.066732, 8.023664, 3.935524], [9.051562, 7.018292, 13.304814], [1.061544, 5.011723, 12.395343], [1.055929, 8.036916, 11.368817], [8.974528, 6.014022, 10.369079], [7.388821, 4.026089, 9.383993], [1.042955, 7.008883, 8.391392], [8.968479, 5.030549, 7.360968], [9.019657, 8.023664, 6.464384], [0.789995, 5.889324, 5.199953], [0.789995, 9.30998, 5.199953]]}, "relaxed_by_dft_angstrom": {"symbols": ["W", "W", "W", "W", "W", "W", "W", "W", "W", "W", "W", "W", "W", "W", "W", "W", "W", "W", "W", "W", "W", "W", "W", "W", "W", "W", "W", "W", "W", "W", "W", "W", "W", "W", "W", "W", "W", "W", "W", "W", "W", "W", "W", "W", "W", "W", "W", "W", "W", "W", "W", "W", "W", "W", "W", "W", "W", "W", "W", "W", "W", "W", "W", "W", "W", "W", "W", "W", "W", "W", "W", "W", "W", "W", "W", "W", "W", "W", "W", "W", "W", "W", "W", "W", "W", "W", "W", "W", "W", "W", "W", "W", "W", "W", "W", "W", "W", "W", "W", "W", "W", "W", "W", "W", "W", "W", "W", "W", "C"], "cell": [[9.5064, 0.0, 0.0], [0.0, 10.020625, 0.0], [0.0, 0.0, 18.675206]], "positions": [[2.372656, 4.045558, 14.538245], [3.604995, 2.008559, 15.76734], [3.679917, 5.010693, 16.680339], [2.095497, 3.026017, 17.706674], [0.516655, 1.007717, 0.034489], [3.689436, 4.027173, 1.01666], [2.105989, 2.008499, 2.025003], [2.107655, 5.031138, 3.036032], [3.620128, 3.029895, 3.959814], [1.145262, 2.008688, 13.304834], [2.653895, -7.3e-05, 12.392608], [2.654732, 3.025859, 11.366325], [1.063334, 1.007717, 10.365418], [8.973126, 9.029767, 9.392071], [2.650678, 2.009714, 8.374118], [1.030348, 0.038559, 7.398165], [1.128775, 3.015379, 6.437033], [2.383938, 0.930678, 5.182865], [3.95791, 9.051926, 14.537506], [5.190732, 7.01931, 15.771675], [5.263514, 0.003335, 16.678043], [3.683417, 8.037613, 17.700268], [2.101884, 6.013201, 0.030603], [5.281637, 9.034938, 1.010715], [3.70447, 7.005716, 2.006521], [3.708494, 0.024012, 3.026576], [5.214459, 8.034589, 3.955024], [2.725964, 7.016533, 13.304601], [4.23992, 5.010672, 12.394952], [4.237244, 8.035497, 11.369314], [2.653049, 6.015526, 10.359851], [1.066505, 4.023723, 9.382716], [4.220027, 7.017984, 8.364664], [2.644815, 5.03206, 7.335948], [2.623431, 8.055334, 6.43737], [3.940761, 6.031718, 5.192913], [5.543194, 4.033603, 14.537557], [6.778567, 2.007326, 15.775181], [6.846468, 5.010672, 16.680161], [5.266354, 3.02832, 17.708114], [3.68515, 1.008058, 0.034597], [6.853116, 4.028232, 1.020868], [5.273347, 2.010294, 2.028253], [5.272397, 5.031692, 3.065474], [6.790182, 3.020806, 3.967561], [4.307822, 2.007326, 13.299932], [5.822874, 0.003335, 12.39707], [5.820034, 3.02832, 11.366999], [4.232006, 1.006397, 10.358323], [2.641488, 9.037295, 9.383701], [5.813042, 2.010294, 8.371654], [4.20975, 0.01709, 7.341154], [4.296207, 3.020806, 6.432346], [5.543194, 0.975094, 5.199954], [7.128479, 9.051926, 14.537607], [8.360425, 7.016533, 15.770512], [8.432494, -7.3e-05, 16.682505], [6.849145, 8.035497, 17.705799], [5.270367, 6.01768, 0.040688], [8.444901, 9.037295, 1.016206], [6.866362, 7.017984, 2.035243], [6.876639, 0.01709, 3.058753], [8.462958, 8.055334, 3.962537], [5.895657, 7.01931, 13.303438], [7.406472, 5.010693, 12.394774], [7.402972, 8.037613, 11.374845], [5.816021, 6.01768, 10.359219], [4.233273, 4.028232, 9.379039], [7.381918, 7.005716, 8.393386], [5.813992, 5.031692, 7.334433], [5.87193, 8.034589, 6.444883], [7.145628, 6.031718, 5.206994], [8.713733, 4.045558, 14.536868], [0.434727, 2.008688, 15.770279], [0.507949, 5.009293, 16.682782], [8.431657, 3.025859, 17.708788], [6.854383, 1.006397, 0.041584], [0.513484, 4.023723, 1.017191], [8.435711, 2.009714, 2.025789], [8.441573, 5.03206, 3.063959], [0.451214, 3.015379, 3.962874], [7.481394, 2.008559, 13.307773], [8.991876, 0.001146, 12.397437], [8.990892, 3.026017, 11.368439], [7.401239, 1.008058, 10.365311], [5.804751, 9.034938, 9.389192], [8.980399, 2.008499, 8.374904], [7.377894, 0.024012, 7.373331], [7.466261, 3.029895, 6.440093], [8.70245, 0.930678, 5.217042], [0.789994, 9.050077, 14.537557], [2.020272, 7.017211, 15.76801], [2.094513, 0.001146, 16.677676], [0.512702, 8.035173, 17.70543], [8.43334, 6.015526, 0.040056], [2.113263, 9.029767, 1.007836], [0.530653, 7.010496, 2.011849], [0.549641, 0.038559, 3.001742], [2.07637, 8.018383, 3.943278], [9.066116, 7.017211, 13.307103], [1.07204, 5.009293, 12.392331], [1.067287, 8.035173, 11.369683], [8.984505, 6.013201, 10.369304], [7.396953, 4.027173, 9.383247], [1.049336, 7.010496, 8.388058], [8.978734, 5.031138, 7.363875], [9.010019, 8.018383, 6.456629], [0.789994, 5.894348, 5.199954], [0.789994, 9.348489, 5.199954]]}}, {"cell": "clean Σ5(210) tilt boundary", "k_mesh": [4, 5, 2], "energy_eV": -873348.3189772194, "stress_GPa": [[3.3706, -0.0, -0.0], [-0.0, 5.5311, -0.2072], [-0.0, -0.2072, -0.4242]], "total_site_moment_bohr_magnetons": 0.0, "start_made_by": "relaxation in the learned potential PET-OMat", "start_angstrom": {"symbols": ["W", "W", "W", "W", "W", "W", "W", "W", "W", "W", "W", "W", "W", "W", "W", "W", "W", "W", "W", "W", "W", "W", "W", "W", "W", "W", "W", "W", "W", "W", "W", "W", "W", "W", "W", "W", "W", "W", "W", "W", "W", "W", "W", "W", "W", "W", "W", "W", "W", "W", "W", "W", "W", "W", "W", "W", "W", "W", "W", "W", "W", "W", "W", "W", "W", "W", "W", "W", "W", "W", "W", "W", "W", "W", "W", "W", "W", "W", "W", "W", "W", "W", "W", "W"], "cell": [[9.5064, 0.0, 0.0], [0.0, 7.085652, -0.0], [0.0, 3.306638, 20.520443]], "positions": [[3.970209, 3.600212, 15.519647], [0.779628, 8.123897, 16.835357], [2.358479, 5.814654, 17.08991], [0.761426, 3.705088, 18.057112], [2.355851, 8.637612, 18.879548], [0.770476, 6.485884, 19.421484], [2.352271, 4.395196, 20.117152], [0.767871, 5.997324, 0.43363], [2.354876, 3.906635, 1.129298], [0.771451, 1.754907, 1.671234], [2.345826, 6.687431, 2.49367], [0.774079, 4.577866, 3.460872], [2.364028, 2.268622, 3.715425], [8.723409, 6.792307, 5.031135], [2.373225, 8.440734, 14.781387], [0.788469, 6.260238, 14.281491], [2.377151, 4.167662, 13.43645], [0.790632, 9.103131, 12.713477], [2.374877, 6.957608, 12.073892], [0.790309, 4.85036, 11.343354], [2.374733, 2.725587, 10.60598], [0.790333, 7.666932, 9.944802], [2.374709, 5.542159, 9.207428], [0.790477, 3.434911, 8.47689], [2.375032, 1.289388, 7.837305], [0.792751, 6.224857, 7.114332], [2.372869, 4.132281, 6.269291], [0.788825, 1.951785, 5.769395], [7.139009, 3.600212, 15.519647], [3.948428, 8.123897, 16.835357], [5.527279, 5.814654, 17.08991], [3.930226, 3.705088, 18.057112], [5.524651, 8.637612, 18.879548], [3.939276, 6.485884, 19.421484], [5.521071, 4.395196, 20.117152], [3.936671, 5.997324, 0.43363], [5.523676, 3.906635, 1.129298], [3.940251, 1.754907, 1.671234], [5.514626, 6.687431, 2.49367], [3.942879, 4.577866, 3.460872], [5.532828, 2.268622, 3.715425], [2.385809, 6.792307, 5.031135], [5.542025, 8.440734, 14.781387], [3.957269, 6.260238, 14.281491], [5.545951, 4.167662, 13.43645], [3.959432, 9.103131, 12.713477], [5.543677, 6.957608, 12.073892], [3.959109, 4.85036, 11.343354], [5.543533, 2.725587, 10.60598], [3.959133, 7.666932, 9.944802], [5.543509, 5.542159, 9.207428], [3.959277, 3.434911, 8.47689], [5.543832, 1.289388, 7.837305], [3.961551, 6.224857, 7.114332], [5.541669, 4.132281, 6.269291], [3.957625, 1.951785, 5.769395], [0.801409, 3.600212, 15.519647], [7.117228, 8.123897, 16.835357], [8.696079, 5.814654, 17.08991], [7.099026, 3.705088, 18.057112], [8.693451, 8.637612, 18.879548], [7.108076, 6.485884, 19.421484], [8.689871, 4.395196, 20.117152], [7.105471, 5.997324, 0.43363], [8.692476, 3.906635, 1.129298], [7.109051, 1.754907, 1.671234], [8.683426, 6.687431, 2.49367], [7.111679, 4.577866, 3.460872], [8.701628, 2.268622, 3.715425], [5.554609, 6.792307, 5.031135], [8.710825, 8.440734, 14.781387], [7.126069, 6.260238, 14.281491], [8.714751, 4.167662, 13.43645], [7.128232, 9.103131, 12.713477], [8.712477, 6.957608, 12.073892], [7.127909, 4.85036, 11.343354], [8.712333, 2.725587, 10.60598], [7.127933, 7.666932, 9.944802], [8.712309, 5.542159, 9.207428], [7.128077, 3.434911, 8.47689], [8.712632, 1.289388, 7.837305], [7.130351, 6.224857, 7.114332], [8.710469, 4.132281, 6.269291], [7.126425, 1.951785, 5.769395]]}, "relaxed_by_dft_angstrom": {"symbols": ["W", "W", "W", "W", "W", "W", "W", "W", "W", "W", "W", "W", "W", "W", "W", "W", "W", "W", "W", "W", "W", "W", "W", "W", "W", "W", "W", "W", "W", "W", "W", "W", "W", "W", "W", "W", "W", "W", "W", "W", "W", "W", "W", "W", "W", "W", "W", "W", "W", "W", "W", "W", "W", "W", "W", "W", "W", "W", "W", "W", "W", "W", "W", "W", "W", "W", "W", "W", "W", "W", "W", "W", "W", "W", "W", "W", "W", "W", "W", "W", "W", "W", "W", "W"], "cell": [[9.5064, 0.0, 0.0], [0.0, 7.085652, 0.0], [0.0, 3.306638, 20.520443]], "positions": [[3.996915, 3.588903, 15.539296], [0.775267, 8.171619, 16.817255], [2.34788, 5.810677, 17.122332], [0.736823, 3.701571, 18.064305], [2.341086, 8.6205, 18.886133], [0.757346, 6.487982, 19.422564], [2.335511, 4.38627, 20.125752], [0.751111, 6.006249, 0.42503], [2.341746, 3.904537, 1.128218], [0.756686, 1.772019, 1.664649], [2.321223, 6.690948, 2.486477], [0.76348, 4.581842, 3.42845], [2.359667, 2.2209, 3.733527], [8.750115, 6.803617, 5.011486], [2.380183, 8.383916, 14.762069], [0.794782, 6.221426, 14.262288], [2.389247, 4.145923, 13.441897], [0.799712, 9.100869, 12.711982], [2.382005, 6.95183, 12.055969], [0.797826, 4.84338, 11.342468], [2.383155, 2.723658, 10.603787], [0.798755, 7.668861, 9.946995], [2.382226, 5.549139, 9.208314], [0.797605, 3.440689, 8.494813], [2.384112, 1.29165, 7.8388], [0.804847, 6.246596, 7.108885], [2.379182, 4.171093, 6.288494], [0.795783, 2.008603, 5.788713], [7.165715, 3.588903, 15.539296], [3.944067, 8.171619, 16.817255], [5.51668, 5.810677, 17.122332], [3.905623, 3.701571, 18.064305], [5.509886, 8.6205, 18.886133], [3.926146, 6.487982, 19.422564], [5.504311, 4.38627, 20.125752], [3.919911, 6.006249, 0.42503], [5.510546, 3.904537, 1.128218], [3.925486, 1.772019, 1.664649], [5.490023, 6.690948, 2.486477], [3.93228, 4.581842, 3.42845], [5.528467, 2.2209, 3.733527], [2.412515, 6.803617, 5.011486], [5.548983, 8.383916, 14.762069], [3.963582, 6.221426, 14.262288], [5.558047, 4.145923, 13.441897], [3.968512, 9.100869, 12.711982], [5.550805, 6.95183, 12.055969], [3.966626, 4.84338, 11.342468], [5.551955, 2.723658, 10.603787], [3.967555, 7.668861, 9.946995], [5.551026, 5.549139, 9.208314], [3.966405, 3.440689, 8.494813], [5.552912, 1.29165, 7.8388], [3.973647, 6.246596, 7.108885], [5.547982, 4.171093, 6.288494], [3.964583, 2.008603, 5.788713], [0.828115, 3.588903, 15.539296], [7.112867, 8.171619, 16.817255], [8.68548, 5.810677, 17.122332], [7.074423, 3.701571, 18.064305], [8.678686, 8.6205, 18.886133], [7.094946, 6.487982, 19.422564], [8.673111, 4.38627, 20.125752], [7.088711, 6.006249, 0.42503], [8.679346, 3.904537, 1.128218], [7.094286, 1.772019, 1.664649], [8.658823, 6.690948, 2.486477], [7.10108, 4.581842, 3.42845], [8.697267, 2.2209, 3.733527], [5.581315, 6.803617, 5.011486], [8.717783, 8.383916, 14.762069], [7.132382, 6.221426, 14.262288], [8.726847, 4.145923, 13.441897], [7.137312, 9.100869, 12.711982], [8.719605, 6.95183, 12.055969], [7.135426, 4.84338, 11.342468], [8.720755, 2.723658, 10.603787], [7.136355, 7.668861, 9.946995], [8.719826, 5.549139, 9.208314], [7.135205, 3.440689, 8.494813], [8.721712, 1.29165, 7.8388], [7.142447, 6.246596, 7.108885], [8.716782, 4.171093, 6.288494], [7.133383, 2.008603, 5.788713]]}}, {"cell": "Σ5(210) tilt boundary with one C", "site": "interstitial, 6 neighbours at 2.08–2.18 Å and the next at 3.48", "energy_from_the_grain_eV": -3.381, "k_mesh": [4, 5, 2], "energy_eV": -873601.2520667397, "stress_GPa": [[2.8028, -0.0133, -0.1201], [-0.0133, 4.5305, 0.0085], [-0.1201, 0.0085, -1.8129]], "total_site_moment_bohr_magnetons": 0.0, "start_made_by": "relaxation in the learned potential PET-OMat", "start_angstrom": {"symbols": ["W", "W", "W", "W", "W", "W", "W", "W", "W", "W", "W", "W", "W", "W", "W", "W", "W", "W", "W", "W", "W", "W", "W", "W", "W", "W", "W", "W", "W", "W", "W", "W", "W", "W", "W", "W", "W", "W", "W", "W", "W", "W", "W", "W", "W", "W", "W", "W", "W", "W", "W", "W", "W", "W", "W", "W", "W", "W", "W", "W", "W", "W", "W", "W", "W", "W", "W", "W", "W", "W", "W", "W", "W", "W", "W", "W", "W", "W", "W", "W", "W", "W", "W", "W", "C"], "cell": [[9.5064, 0.0, 0.0], [0.0, 7.085652, 0.0], [0.0, 3.306638, 20.520443]], "positions": [[3.979311, 3.607455, 15.540461], [0.773948, 8.164102, 16.819996], [2.364538, 5.784562, 17.170006], [0.781447, 3.664999, 18.116453], [2.355998, 8.601717, 18.895987], [0.781307, 6.476936, 19.456276], [2.355407, 4.368441, 20.153842], [0.768092, 5.99092, 0.44187], [2.356594, 3.892717, 1.143559], [0.768948, 1.759759, 1.683157], [2.342979, 6.683056, 2.495628], [0.773237, 4.577708, 3.44229], [2.363682, 2.221128, 3.742857], [8.732511, 6.811609, 5.013592], [2.375089, 8.416021, 14.772396], [0.74609, 6.254972, 14.264829], [2.374623, 4.178062, 13.452071], [0.80545, 9.109949, 12.699953], [2.381803, 6.975123, 12.050472], [0.804854, 4.865555, 11.31839], [2.380643, 2.743998, 10.600376], [0.795846, 7.687526, 9.936311], [2.3799, 5.566484, 9.201224], [0.792683, 3.457377, 8.486517], [2.3775, 1.307525, 7.838131], [0.797097, 6.260189, 7.106423], [2.375583, 4.184847, 6.283601], [0.791225, 2.018476, 5.792014], [7.173322, 3.626579, 15.561795], [3.948173, 8.148489, 16.823099], [5.5193, 5.784562, 17.170006], [3.927859, 3.683005, 18.081203], [5.51949, 8.601717, 18.895987], [3.939377, 6.470819, 19.43827], [5.516059, 4.368441, 20.153842], [3.935733, 5.98957, 0.43989], [5.52216, 3.892717, 1.143559], [3.937744, 1.760936, 1.682526], [5.512739, 6.683056, 2.495628], [3.941919, 4.577928, 3.443057], [5.532664, 2.221128, 3.742857], [2.397265, 6.812116, 5.01559], [5.543971, 8.416021, 14.772396], [3.958877, 6.250686, 14.244162], [5.554725, 4.178062, 13.452071], [3.961652, 9.126534, 12.714405], [5.537587, 6.975123, 12.050472], [3.960082, 4.864811, 11.338807], [5.541339, 2.743998, 10.600376], [3.960991, 7.688006, 9.942983], [5.540265, 5.566484, 9.201224], [3.959695, 3.457377, 8.489014], [5.545804, 1.307525, 7.838131], [3.964674, 6.262224, 7.111154], [5.542171, 4.184847, 6.283601], [3.95953, 2.019425, 5.792577], [0.7853, 3.626579, 15.561795], [7.122398, 8.164102, 16.819996], [8.695119, 5.758945, 17.17971], [7.074271, 3.664999, 18.116453], [8.690944, 8.600094, 18.901802], [7.097447, 6.476936, 19.456276], [8.688933, 4.372421, 20.146898], [7.103374, 5.99092, 0.44187], [8.692577, 3.892891, 1.143682], [7.10654, 1.759759, 1.683157], [8.681059, 6.683769, 2.492725], [7.110601, 4.577708, 3.44229], [8.701373, 2.220824, 3.742627], [5.561357, 6.812116, 5.01559], [8.71273, 8.469919, 14.755632], [7.171665, 6.254972, 14.264829], [8.717874, 4.094873, 13.295934], [7.117854, 9.109949, 12.699953], [8.712895, 6.973875, 12.040369], [7.11531, 4.865555, 11.31839], [8.714191, 2.730571, 10.572883], [7.126136, 7.687526, 9.936311], [8.713282, 5.565791, 9.199459], [7.126708, 3.457377, 8.486517], [8.714852, 1.30199, 7.830317], [7.132251, 6.260189, 7.106423], [8.712077, 4.184189, 6.283924], [7.127835, 2.018476, 5.792014], [8.705744, 5.061801, 15.186575]]}, "relaxed_by_dft_angstrom": {"symbols": ["W", "W", "W", "W", "W", "W", "W", "W", "W", "W", "W", "W", "W", "W", "W", "W", "W", "W", "W", "W", "W", "W", "W", "W", "W", "W", "W", "W", "W", "W", "W", "W", "W", "W", "W", "W", "W", "W", "W", "W", "W", "W", "W", "W", "W", "W", "W", "W", "W", "W", "W", "W", "W", "W", "W", "W", "W", "W", "W", "W", "W", "W", "W", "W", "W", "W", "W", "W", "W", "W", "W", "W", "W", "W", "W", "W", "W", "W", "W", "W", "W", "W", "W", "W", "C"], "cell": [[9.5064, 0.0, 0.0], [0.0, 7.085652, 0.0], [0.0, 3.306638, 20.520443]], "positions": [[3.980875, 3.610579, 15.539123], [0.778532, 8.159532, 16.831489], [2.366797, 5.790822, 17.16926], [0.777217, 3.654056, 18.117857], [2.358507, 8.601898, 18.902582], [0.780894, 6.473935, 19.458581], [2.353021, 4.364656, 20.151963], [0.763448, 5.986788, 0.446301], [2.352179, 3.884809, 1.145015], [0.764231, 1.753347, 1.684861], [2.324894, 6.6713, 2.502768], [0.769356, 4.565122, 3.447081], [2.361391, 2.212608, 3.74396], [8.743292, 6.814579, 5.010257], [2.373625, 8.435393, 14.774696], [0.748659, 6.267229, 14.259503], [2.374567, 4.186692, 13.444143], [0.807423, 9.107004, 12.701573], [2.385859, 6.97841, 12.05058], [0.80613, 4.869443, 11.316334], [2.381543, 2.747317, 10.598494], [0.798169, 7.688638, 9.936633], [2.382191, 5.570514, 9.198239], [0.795666, 3.460517, 8.484111], [2.38109, 1.31125, 7.838737], [0.802826, 6.262218, 7.098653], [2.378322, 4.185687, 6.280101], [0.795061, 2.021147, 5.793147], [7.145906, 3.625528, 15.537976], [3.947612, 8.150561, 16.826736], [5.516347, 5.786438, 17.166182], [3.924156, 3.678974, 18.085312], [5.513811, 8.602733, 18.90138], [3.936376, 6.46979, 19.439741], [5.51183, 4.3648, 20.149358], [3.931234, 5.986143, 0.444391], [5.518046, 3.884638, 1.144207], [3.934822, 1.752559, 1.684211], [5.510179, 6.670951, 2.503362], [3.938995, 4.564976, 3.44552], [5.533498, 2.212435, 3.743897], [2.429389, 6.81102, 5.016505], [5.544096, 8.431428, 14.773433], [3.956155, 6.266226, 14.247518], [5.552223, 4.186954, 13.439298], [3.961973, 9.129315, 12.716238], [5.537357, 6.977844, 12.049792], [3.961577, 4.867768, 11.338222], [5.544139, 2.747027, 10.597738], [3.963394, 7.691797, 9.94308], [5.543679, 5.570519, 9.197827], [3.96319, 3.461453, 8.486764], [5.549695, 1.31124, 7.83889], [3.970477, 6.263376, 7.117074], [5.546299, 4.185886, 6.280439], [3.963369, 2.021802, 5.792673], [0.78654, 3.633525, 15.546349], [7.115808, 8.150701, 16.831266], [8.694803, 5.75802, 17.158059], [7.084759, 3.653802, 18.107783], [8.688858, 8.590595, 18.907349], [7.091337, 6.472276, 19.457324], [8.684851, 4.377969, 20.141601], [7.098377, 5.987188, 0.444534], [8.687796, 3.887575, 1.147218], [7.10384, 1.752546, 1.684127], [8.671472, 6.67513, 2.492542], [7.108202, 4.565708, 3.443879], [8.700383, 2.215532, 3.744466], [5.553569, 6.811153, 5.017718], [8.711601, 8.508081, 14.771635], [7.170689, 6.265858, 14.257801], [8.714684, 4.093992, 13.291434], [7.116103, 9.104997, 12.69989], [8.715355, 6.973532, 12.051801], [7.118904, 4.869335, 11.315928], [8.716319, 2.731816, 10.574479], [7.129266, 7.688062, 9.936497], [8.716669, 5.570053, 9.199309], [7.131121, 3.460236, 8.484494], [8.718755, 1.305872, 7.832037], [7.138581, 6.26189, 7.10024], [8.715379, 4.185695, 6.286732], [7.131275, 2.021185, 5.793476], [8.713364, 5.050517, 15.197993]]}}, {"cell": "Σ5(210) tilt boundary with one C", "site": "interstitial, 8 neighbours at 2.23–2.35 Å and the next at 3.32", "energy_from_the_grain_eV": -3.341, "k_mesh": [4, 5, 2], "energy_eV": -873601.2317857874, "stress_GPa": [[3.2503, -0.0218, 0.4197], [-0.0218, 4.7354, 0.2305], [0.4197, 0.2305, -0.8434]], "total_site_moment_bohr_magnetons": 0.0, "start_made_by": "relaxation in the learned potential PET-OMat", "start_angstrom": {"symbols": ["W", "W", "W", "W", "W", "W", "W", "W", "W", "W", "W", "W", "W", "W", "W", "W", "W", "W", "W", "W", "W", "W", "W", "W", "W", "W", "W", "W", "W", "W", "W", "W", "W", "W", "W", "W", "W", "W", "W", "W", "W", "W", "W", "W", "W", "W", "W", "W", "W", "W", "W", "W", "W", "W", "W", "W", "W", "W", "W", "W", "W", "W", "W", "W", "W", "W", "W", "W", "W", "W", "W", "W", "W", "W", "W", "W", "W", "W", "W", "W", "W", "W", "W", "W", "C"], "cell": [[9.5064, 0.0, 0.0], [0.0, 7.085652, 0.0], [0.0, 3.306638, 20.520443]], "positions": [[3.978673, 3.582076, 15.54298], [0.77964, 8.179541, 16.81823], [2.357415, 5.821935, 17.120337], [0.759941, 3.720052, 18.064914], [2.35324, 8.641099, 18.88282], [0.770613, 6.50913, 19.425228], [2.351229, 4.414304, 20.127934], [0.771117, 6.035428, 0.418926], [2.354873, 3.941237, 1.13052], [0.76826, 1.807956, 1.672022], [2.343355, 6.745276, 2.474405], [0.767707, 4.656614, 3.4371], [2.363669, 2.272024, 3.739415], [8.672258, 6.806996, 5.036113], [2.375026, 8.365941, 14.762951], [0.790124, 6.203059, 14.272411], [2.38017, 4.122201, 13.447521], [0.79285, 9.07421, 12.716585], [2.375191, 6.922908, 12.064127], [0.791642, 4.812957, 11.349726], [2.376487, 2.690289, 10.612174], [0.793475, 7.633886, 9.952569], [2.375578, 5.514688, 9.21835], [0.792246, 3.401524, 8.505081], [2.377148, 1.255782, 7.844767], [0.799352, 6.205811, 7.109725], [2.374373, 4.139161, 6.315633], [0.787763, 1.976389, 5.785899], [7.148007, 3.583245, 15.544305], [3.947698, 8.179541, 16.81823], [5.526068, 5.821817, 17.121071], [3.926768, 3.720052, 18.064914], [5.518834, 8.640199, 18.880098], [3.939133, 6.50913, 19.425228], [5.517338, 4.41131, 20.127741], [3.931341, 6.035428, 0.418926], [5.521052, 3.948614, 1.130666], [3.93822, 1.807956, 1.672022], [5.54413, 6.747295, 2.463853], [3.947122, 4.656614, 3.4371], [5.524578, 2.328609, 3.735768], [2.394807, 6.818131, 5.020258], [5.543575, 8.366287, 14.763563], [3.958621, 6.203059, 14.272411], [5.548738, 4.122113, 13.447854], [3.961445, 9.07421, 12.716585], [5.54364, 6.923052, 12.065239], [3.959514, 4.812957, 11.349726], [5.545102, 2.689789, 10.612416], [3.959499, 7.633886, 9.952569], [5.540158, 5.513455, 9.222985], [3.958136, 3.401524, 8.505081], [5.542473, 1.255938, 7.845828], [3.960987, 6.205811, 7.109725], [5.542842, 4.149888, 6.309494], [3.962289, 1.976389, 5.785899], [0.810941, 3.582076, 15.54298], [7.116869, 8.18328, 16.816931], [8.695162, 5.821817, 17.121071], [7.096555, 3.718581, 18.066887], [8.694046, 8.640199, 18.880098], [7.108073, 6.508874, 19.422213], [8.69152, 4.41131, 20.127741], [7.104429, 6.0303, 0.411493], [8.695094, 3.948614, 1.130666], [7.10644, 1.823584, 1.639808], [8.64898, 6.747295, 2.463853], [7.110615, 4.605881, 3.50064], [8.70916, 2.328609, 3.735768], [5.623755, 6.806996, 5.036113], [8.712877, 8.366287, 14.763563], [7.127573, 6.203242, 14.273535], [8.718001, 4.122113, 13.447854], [7.130348, 9.074699, 12.717503], [8.713141, 6.923052, 12.065239], [7.128778, 4.813745, 11.352671], [8.714272, 2.689789, 10.612416], [7.129687, 7.634405, 9.956444], [8.717397, 5.513455, 9.222985], [7.128391, 3.40405, 8.510272], [8.718222, 1.255938, 7.845828], [7.13337, 6.210862, 7.137252], [8.712303, 4.149888, 6.309494], [7.128226, 1.999196, 5.815876], [7.12124, 7.872452, 3.752609]]}, "relaxed_by_dft_angstrom": {"symbols": ["W", "W", "W", "W", "W", "W", "W", "W", "W", "W", "W", "W", "W", "W", "W", "W", "W", "W", "W", "W", "W", "W", "W", "W", "W", "W", "W", "W", "W", "W", "W", "W", "W", "W", "W", "W", "W", "W", "W", "W", "W", "W", "W", "W", "W", "W", "W", "W", "W", "W", "W", "W", "W", "W", "W", "W", "W", "W", "W", "W", "W", "W", "W", "W", "W", "W", "W", "W", "W", "W", "W", "W", "W", "W", "W", "W", "W", "W", "W", "W", "W", "W", "W", "W", "C"], "cell": [[9.5064, 0.0, 0.0], [0.0, 7.085652, 0.0], [0.0, 3.306638, 20.520443]], "positions": [[4.101876, 3.577871, 15.555072], [0.762184, 8.186197, 16.81457], [2.31667, 5.844143, 17.117244], [0.641212, 3.737995, 18.0637], [2.291722, 8.661154, 18.878013], [0.71026, 6.527975, 19.425061], [2.28213, 4.43263, 20.124287], [0.704825, 6.051406, 0.410746], [2.303009, 3.956036, 1.126187], [0.717358, 1.823375, 1.67157], [2.234207, 6.753275, 2.471713], [0.7245, 4.66362, 3.445702], [2.345469, 2.273285, 3.735685], [8.661168, 6.813889, 5.041478], [2.410942, 8.359757, 14.760756], [0.819774, 6.190774, 14.274291], [2.44162, 4.109558, 13.441787], [0.836916, 9.065322, 12.715638], [2.411901, 6.91325, 12.067063], [0.82767, 4.803447, 11.348156], [2.414154, 2.681644, 10.608944], [0.828523, 7.624492, 9.949146], [2.405223, 5.507547, 9.216441], [0.823661, 3.388866, 8.49736], [2.408008, 1.243364, 7.839794], [0.834044, 6.189103, 7.080009], [2.390218, 4.128624, 6.307067], [0.809667, 1.938793, 5.77995], [7.272026, 3.579917, 15.557565], [3.931873, 8.179825, 16.81694], [5.486398, 5.838776, 17.130755], [3.812449, 3.735633, 18.063649], [5.456148, 8.660369, 18.881531], [3.879152, 6.525511, 19.427539], [5.449405, 4.426841, 20.131636], [3.867, 6.052959, 0.426475], [5.46152, 3.96083, 1.1293], [3.88662, 1.812986, 1.673513], [5.483712, 6.755151, 2.49232], [3.911493, 4.674872, 3.409924], [5.491722, 2.365318, 3.732804], [2.567331, 6.80731, 5.003605], [5.578849, 8.357977, 14.761288], [3.990007, 6.189317, 14.274429], [5.611092, 4.110644, 13.444475], [4.006135, 9.066834, 12.718305], [5.582449, 6.912262, 12.067277], [3.994937, 4.805593, 11.353486], [5.584886, 2.682394, 10.613911], [3.996049, 7.628087, 9.961317], [5.575854, 5.50609, 9.227547], [3.991344, 3.393299, 8.511906], [5.574482, 1.250969, 7.84928], [3.993445, 6.192924, 7.147908], [5.557653, 4.134658, 6.31351], [3.983413, 1.962392, 5.799244], [0.940458, 3.582792, 15.553644], [7.095687, 8.177433, 16.817204], [8.652188, 5.846515, 17.122213], [6.983609, 3.727972, 18.074729], [8.63091, 8.658331, 18.874569], [7.045963, 6.522098, 19.43013], [8.621539, 4.4285, 20.124491], [7.03849, 6.039375, 0.421939], [8.642716, 3.962831, 1.119392], [7.058283, 1.831402, 1.660796], [8.593252, 6.752936, 2.458725], [7.07173, 4.598033, 3.459507], [8.707385, 2.37062, 3.729463], [5.627252, 6.780195, 5.070087], [8.748215, 8.3601, 14.762714], [7.159463, 6.18823, 14.277154], [8.779554, 4.107661, 13.439636], [7.175535, 9.06587, 12.71753], [8.752175, 6.913155, 12.066508], [7.168258, 4.803596, 11.351476], [8.753409, 2.680225, 10.609568], [7.168393, 7.626698, 9.956599], [8.75468, 5.5051, 9.219971], [7.163785, 3.394149, 8.504634], [8.74821, 1.245956, 7.839749], [7.167068, 6.192411, 7.141257], [8.744551, 4.127659, 6.306049], [7.138927, 1.970427, 5.798116], [7.102958, 7.901962, 3.751098]]}}], "run_times": ["r²SCAN equation of state in the DFT code (1 atoms): 12 s on 16 vCPUs (Intel Xeon).", "vibrations with the learned potential PET-OMat (128 atoms): 84 s on 16 vCPUs (AMD EPYC).", "search for sites, and vibrations, with the learned potential PET-OMat, 4 runs (84 to 128 atoms): 125 to 212 s each on 16 vCPUs (AMD EPYC).", "r²SCAN relaxation, 6 runs (84 to 128 atoms): 60 to 1,564 s each on 16 vCPUs (AMD EPYC, Intel Xeon).", "r²SCAN relaxation, 4 runs (96 to 129 atoms): 114 to 532 s each on 60 vCPUs (AMD EPYC).", "search for the boundary's structure with the learned potential PET-OMat, 3 runs (84 to 108 atoms): 39 to 58 s each on 16 vCPUs (AMD EPYC, Intel Xeon)."]}